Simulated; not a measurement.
{"material": "WNi₄ on H-terminated diamond(110)", "family": "contacts to diamond", "design": {"semiconductor": "diamond", "face": "(110)", "contact": "WNi4", "termination": "H"}, "name": "WNi₄ on H-terminated diamond(110)", "semiconductor": "diamond", "semiconductor_face": "(110)", "contact": "WNi4", "contact_structure": "relaxed from COD 1523560", "contact_space_group": "I4/m", "spin": "none, so any magnetic order is left out", "terminating_element": "H", "segregated_element": null, "method": "Periodic cells of alternating semiconductor and contact, each with two interfaces and its own orientation of the contact, which takes the strain. The learned potential PET-MAD chose each cell's endings and arrangement. Our DFT code then relaxed all but the semiconductor's middle in r²SCAN (PAW, 480 eV). A barrier joins r²SCAN's Fermi level to the bulk's HSE06 band edges through the electrostatic potential in that middle, with spin–orbit coupling in the valence edge. It and the interface energy are means of the cell's two interfaces. The interface energy is against the bulk semiconductor and the strained contact, whose strain energy is the learned potential's, at the chemical potentials given, which are in the middle of any range that is left free, and against the pure element for any added atoms. That with no reservoir has each cell at the potentials that favour it least, of those that the two crystals allow. A relaxation has settled once its forces are under 0.12 eV/Å and the next step promises under 0.03 eV, or once they are under 0.35 eV/Å and two steps have gained under 0.03 eV.", "check_against_measurements": {"summary": "This method failed its comparison with measurements on such contacts. Against published hole barriers of 38 contacts on bare or terminated diamond, it was 0.62 eV off (root mean square), and 0.31 eV too high on average. The difference between two contacts or terminations was 0.66 eV off, which ties with the 0.67 eV of predicting none. Compounds and interface energies are unchecked. That comparison came before terminated faces were made to keep their order, and a rerun of most of those cases was no better. The calculated gap is 5.30 eV, against a measured 5.47 (as quoted by Baumann and Nemanich, Journal of Applied Physics 83, 2072, 1998). So these values are this method's, and aren't known to be a real contact's.", "properties": {}}, "notes": ["every interface is clean and at 0 K; the search lets the outer 3 to 4 Å of each crystal mix, which for a reactive metal can take up most or all of the contact, as that may be only 11 Å thick", "the search is short and can miss the lowest arrangement, and the barriers have no image lowering or band bending", "the k-mesh is shifted to leave out the zone's centre, so states at a band's very edge aren't sampled; a negative barrier means that the Fermi level lies in the band, and its size is rough", "VASP supplied the band edges' small steps from the k-mesh to the true extrema, and the spin–orbit shift", "each face has one terminating atom for each of its outer atoms, and the search favoured arrangements that keep that layer on it under the contact"], "caution": "Some of these results are doubtful; see the notes after them.", "electron_barrier_eV": 4.86, "hole_barrier_eV": 0.44, "hse06_band_gap_eV": 5.3, "interface_energy_J_per_m2": 1.74, "interface_energy_with_no_reservoir_J_per_m2": 1.76, "values_are": "means over the cells", "cells_without_a_result": 0, "barrier_standard_error_eV": 0.07, "barrier_standard_error_is": "from the 0.14 eV by which such a contact's cells usually scatter", "chemical_potentials_against_the_elements_eV": {"C": 0.0, "W": -0.15, "Ni": -0.04}, "cells": [{"contact_face": "(121)", "contact_strains_percent": [-0.3, -2.1], "area_angstrom2": 53.8, "formula": "C180H24Ni56W14", "electron_barrier_eV": 4.89, "hole_barrier_eV": 0.41, "interface_energy_J_per_m2": 1.59, "rough_electron_barriers_at_the_semiconductors_upper_and_lower_faces_from_the_field_in_its_middle_eV": [4.96, 4.81], "k_mesh": [6, 2, 1], "largest_force_eV_per_angstrom": 0.195, "relaxation_settled": true, "thickest_mixed_layer_angstrom": 0.0, "contact_atoms": 70, "contact_atoms_over_3.6_angstrom_from_the_semiconductors": 70, "structure_from_the_learned_potential": {"lattice_angstrom": [[2.518, 3.561, 0.0], [-10.071, 7.121, 0.0], [-4.744, 1.484, 37.602]], "species": ["Ni", "Ni", "Ni", "Ni", "Ni", "Ni", "Ni", "Ni", "W", "W", "W", "W", "Ni", "Ni", "Ni", "Ni", "Ni", "Ni", "Ni", "Ni", "H", "H", "H", "H", "H", "H", "H", "H", "H", "H", "H", "H", "C", "C", "C", "C", "C", "C", "C", "C", "C", "C", "C", "C", "C", "C", "C", "C", "C", "C", "C", "C", "C", "C", "C", "C", "C", "C", "C", "C", "C", "C", "C", "C", "C", "C", "C", "C", "C", "C", "C", "C", "C", "C", "C", "C", "C", "C", "C", "C", "C", "C", "C", "C", "C", "C", "C", "C", "C", "C", "C", "C", "C", "C", "C", "C", "C", "C", "C", "C", "C", "C", "C", "C", "C", "C", "C", "C", "C", "C", "C", "C", "C", "C", "C", "C", "C", "C", "C", "C", "C", "C", "C", "C", "C", "C", "C", "C", "C", "C", "C", "C", "C", "C", "C", "C", "C", "C", "C", "C", "C", "C", "C", "C", "C", "C", "C", "C", "C", "C", "C", "C", "C", "C", "C", "C", "C", "C", "C", "C", "C", "C", "C", "C", "C", "C", "C", "C", "C", "C", "C", "C", "C", "C", "C", "C", "C", "C", "C", "C", "C", "C", "C", "C", "C", "C", "C", "C", "C", "C", "C", "C", "C", "C", "C", "C", "C", "C", "C", "C", "C", "C", "C", "C", "C", "C", "C", "C", "C", "C", "C", "C", "H", "H", "H", "H", "H", "H", "H", "H", "H", "H", "H", "H", "Ni", "Ni", "Ni", "Ni", "Ni", "Ni", "Ni", "Ni", "W", "W", "W", "W", "Ni", "Ni", "Ni", "Ni", "Ni", "Ni", "Ni", "Ni", "Ni", "Ni", "Ni", "Ni", "W", "W", "Ni", "Ni", "Ni", "Ni", "Ni", "Ni", "Ni", "Ni", "W", "W", "Ni", "Ni", "Ni", "Ni", "Ni", "Ni", "Ni", "Ni", "W", "W", "Ni", "Ni", "Ni", "Ni"], "cartesian_positions_angstrom": [[0.288, 4.174, -15.299], [-6.006, 5.956, -15.294], [-1.946, 3.076, -15.299], [-1.697, 5.588, -15.297], [-5.722, 8.418, -15.294], [-7.992, 7.367, -15.293], [-3.718, 7.01, -15.274], [0.059, 1.667, -15.275], [-3.974, 4.53, -15.236], [-7.751, 9.87, -15.235], [-1.172, 4.246, -13.324], [-7.468, 6.023, -13.316], [-1.412, 1.749, -13.268], [-5.189, 7.092, -13.262], [-5.42, 4.601, -13.221], [0.875, 2.82, -13.221], [-7.196, 8.522, -13.201], [-3.417, 3.185, -13.202], [-3.177, 5.697, -13.2], [-9.471, 7.476, -13.195], [-1.262, 1.208, -10.331], [-8.82, 8.334, -10.329], [-2.518, 6.796, -10.332], [-2.531, 3.244, -10.331], [-0.006, 3.244, -10.331], [-7.562, 10.364, -10.33], [-1.258, 4.77, -10.337], [-3.768, 4.774, -10.328], [-6.3, 8.334, -10.327], [-5.025, 6.8, -10.327], [-6.29, 4.768, -10.328], [-7.548, 6.818, -10.32], [-1.268, 1.798, -9.408], [-2.516, 6.212, -9.408], [1.252, 1.801, -9.406], [-0.008, 2.652, -9.409], [-2.525, 2.655, -9.409], [-7.56, 9.774, -9.407], [-3.77, 5.361, -9.405], [-1.261, 5.359, -9.411], [-6.291, 5.362, -9.409], [-7.552, 6.209, -9.406], [-6.298, 8.921, -9.403], [-5.03, 6.21, -9.405], [2.517, 3.564, -8.178], [-8.812, 8.008, -8.181], [-1.26, 4.449, -8.182], [-2.52, 3.563, -8.177], [1.257, 4.448, -8.179], [-5.039, 3.561, -8.18], [-3.782, 4.448, -8.178], [-3.778, 8.009, -8.183], [-0.002, 3.563, -8.183], [-7.554, 7.126, -8.184], [-6.294, 8.008, -8.177], [-5.036, 7.123, -8.177], [-1.261, 5.339, -6.921], [-1.262, 1.779, -6.919], [-2.521, 2.67, -6.917], [-7.554, 6.235, -6.922], [-7.554, 9.792, -6.918], [-2.52, 6.228, -6.923], [-6.296, 5.339, -6.922], [-0.005, 2.672, -6.921], [-3.778, 5.34, -6.919], [-8.816, 8.901, -6.922], [-5.036, 6.229, -6.919], [-6.294, 8.901, -6.918], [-2.522, 3.561, -5.659], [-1.261, 4.45, -5.66], [1.258, 4.452, -5.659], [-5.035, 3.558, -5.663], [-3.777, 8.01, -5.66], [0.001, 3.561, -5.66], [-3.779, 4.452, -5.661], [-7.555, 7.12, -5.657], [2.515, 3.562, -5.66], [-5.038, 7.121, -5.661], [-6.296, 8.009, -5.662], [-8.814, 8.012, -5.66], [-2.519, 2.67, -4.402], [-3.778, 5.341, -4.403], [-1.26, 5.341, -4.402], [-1.26, 1.781, -4.401], [-7.556, 6.23, -4.399], [-2.519, 6.231, -4.402], [-6.295, 5.343, -4.402], [-7.552, 9.792, -4.403], [0.0, 2.67, -4.402], [1.26, 1.781, -4.401], [-5.036, 6.232, -4.403], [-6.295, 8.899, -4.404], [-7.553, 7.121, -3.147], [-6.294, 8.011, -3.147], [-2.518, 7.121, -3.147], [-3.777, 4.451, -3.147], [-5.036, 7.121, -3.147], [-3.777, 8.011, -3.147], [-2.518, 3.561, -3.147], [-1.259, 4.451, -3.147], [-7.553, 10.682, -3.147], [-8.812, 8.011, -3.147], [0.0, 3.561, -3.147], [-1.259, 0.89, -3.147], [-6.294, 8.902, -1.888], [-7.553, 6.231, -1.888], [-3.777, 5.341, -1.888], [-2.518, 6.231, -1.888], [-6.294, 5.341, -1.888], [-5.036, 6.231, -1.888], [-1.259, 5.341, -1.888], [-2.518, 2.67, -1.888], [-8.812, 8.902, -1.888], [-7.553, 9.792, -1.888], [-1.259, 1.78, -1.888], [0.0, 2.67, -1.888], [-7.553, 7.121, -0.629], [-6.294, 8.011, -0.629], [-2.518, 7.121, -0.629], [-3.777, 4.451, -0.629], [-5.036, 7.121, -0.629], [-3.777, 8.011, -0.629], [-2.518, 3.561, -0.629], [-1.259, 4.451, -0.629], [-7.553, 10.682, -0.629], [-8.812, 8.011, -0.629], [0.0, 3.561, -0.629], [1.259, 4.451, -0.629], [-6.294, 8.902, 0.629], [-7.553, 6.231, 0.629], [-3.777, 5.341, 0.629], [-2.518, 6.231, 0.629], [-6.294, 5.341, 0.629], [-5.036, 6.231, 0.629], [-1.259, 5.341, 0.629], [-2.518, 2.67, 0.629], [-8.812, 8.902, 0.629], [-7.553, 9.792, 0.629], [-1.259, 1.78, 0.629], [0.0, 2.67, 0.629], [-7.553, 7.121, 1.888], [-6.294, 8.011, 1.888], [-2.518, 7.121, 1.888], [-3.777, 4.451, 1.888], [-5.036, 7.121, 1.888], [-3.777, 8.011, 1.888], [-2.518, 3.561, 1.888], [-1.259, 4.451, 1.888], [-7.553, 10.682, 1.888], [-8.812, 8.011, 1.888], [0.0, 3.561, 1.888], [1.259, 4.451, 1.888], [-6.294, 8.902, 3.147], [-7.553, 6.231, 3.147], [-3.777, 5.341, 3.147], [-2.518, 6.231, 3.147], [-6.294, 5.341, 3.147], [-5.036, 6.231, 3.147], [-1.259, 5.341, 3.147], [-2.518, 2.67, 3.147], [-8.812, 8.902, 3.147], [-7.553, 9.792, 3.147], [-1.259, 1.78, 3.147], [0.0, 2.67, 3.147], [-2.519, 3.561, 4.403], [0.0, 3.561, 4.403], [-5.037, 3.559, 4.404], [-5.036, 7.121, 4.402], [-1.259, 4.451, 4.403], [1.26, 4.452, 4.405], [0.002, -0.0, 4.403], [-8.811, 8.013, 4.404], [-7.552, 7.121, 4.403], [-6.294, 8.013, 4.404], [-3.778, 4.451, 4.403], [-3.778, 8.012, 4.404], [-2.518, 2.672, 5.662], [-1.259, 5.341, 5.663], [-0.0, 2.673, 5.664], [-7.553, 9.792, 5.662], [-1.258, 1.781, 5.665], [-3.776, 5.341, 5.663], [-2.518, 6.232, 5.664], [-8.812, 8.903, 5.663], [-6.294, 8.902, 5.663], [-5.035, 6.232, 5.662], [-6.292, 5.34, 5.664], [-7.552, 6.23, 5.662], [-1.257, 4.447, 6.923], [-2.515, 3.564, 6.924], [1.261, 4.449, 6.924], [0.002, 3.566, 6.926], [-3.774, 4.448, 6.924], [2.519, 3.565, 6.922], [-8.811, 8.009, 6.922], [-5.033, 3.566, 6.925], [-3.776, 8.007, 6.924], [-6.294, 8.008, 6.923], [-5.035, 7.125, 6.923], [-7.552, 7.125, 6.923], [-1.257, 5.36, 8.15], [-2.516, 2.653, 8.153], [-1.258, 1.798, 8.154], [0.001, 2.653, 8.153], [-7.55, 9.773, 8.148], [-3.777, 5.359, 8.153], [-2.517, 6.212, 8.15], [-6.291, 5.359, 8.151], [1.26, 1.798, 8.151], [-5.034, 6.215, 8.151], [-6.291, 8.92, 8.151], [-7.55, 6.211, 8.15], [-1.256, 4.754, 9.066], [-2.517, 3.249, 9.071], [-2.517, 6.809, 9.068], [-1.257, 1.215, 9.081], [-7.556, 10.364, 9.07], [0.004, 3.243, 9.075], [-6.294, 4.77, 9.074], [-8.811, 8.328, 9.072], [-3.782, 4.768, 9.075], [-5.027, 6.809, 9.07], [-6.286, 8.328, 9.07], [-7.547, 6.81, 9.07], [0.639, 4.04, 11.922], [-5.656, 5.819, 11.926], [-5.415, 8.333, 11.93], [-1.636, 2.995, 11.932], [0.362, 1.574, 11.95], [-3.414, 6.915, 11.951], [-3.644, 4.425, 11.99], [-7.421, 9.767, 11.995], [-1.363, 5.496, 12.048], [-7.659, 7.274, 12.054], [-1.083, 1.644, 13.962], [-4.86, 6.985, 13.963], [1.178, 2.726, 14.002], [-5.116, 4.505, 14.003], [-0.841, 4.148, 14.024], [-7.136, 5.927, 14.026], [-3.112, 3.098, 14.028], [-6.888, 8.439, 14.032], [-2.83, 5.559, 14.025], [-9.124, 7.34, 14.03], [-6.068, 9.606, 16.099], [-2.292, 4.265, 16.097], [-6.32, 7.099, 16.077], [-0.026, 5.319, 16.076], [-2.05, 6.757, 16.108], [-8.344, 8.538, 16.111], [-4.324, 5.679, 16.078], [1.97, 3.9, 16.08], [-4.074, 8.177, 16.085], [-0.297, 2.837, 16.084], [-5.781, 5.788, 18.149], [0.513, 4.008, 18.15], [-3.514, 6.837, 18.156], [0.262, 1.497, 18.157], [-1.753, 2.94, 18.165], [-5.529, 8.281, 18.165], [-1.502, 5.432, 18.182], [-7.796, 7.212, 18.182], [-3.77, 4.38, 18.176], [-7.547, 9.722, 18.177], [-2.959, 5.54, 20.25], [-9.254, 7.321, 20.252], [-3.211, 3.04, 20.248], [-6.988, 8.382, 20.247], [1.061, 2.683, 20.222], [-5.233, 4.462, 20.22], [-1.215, 1.615, 20.235], [-4.992, 6.955, 20.232], [-0.964, 4.12, 20.258], [-7.259, 5.9, 20.256]]}, "structure_relaxed_in_r2scan": {"lattice_angstrom": [[2.518, 3.561, 0.0], [-10.071, 7.121, 0.0], [-4.737, 1.485, 37.594]], "species": ["Ni", "Ni", "Ni", "Ni", "Ni", "Ni", "Ni", "Ni", "W", "W", "W", "W", "Ni", "Ni", "Ni", "Ni", "Ni", "Ni", "Ni", "Ni", "H", "H", "H", "H", "H", "H", "H", "H", "H", "H", "H", "H", "C", "C", "C", "C", "C", "C", "C", "C", "C", "C", "C", "C", "C", "C", "C", "C", "C", "C", "C", "C", "C", "C", "C", "C", "C", "C", "C", "C", "C", "C", "C", "C", "C", "C", "C", "C", "C", "C", "C", "C", "C", "C", "C", "C", "C", "C", "C", "C", "C", "C", "C", "C", "C", "C", "C", "C", "C", "C", "C", "C", "C", "C", "C", "C", "C", "C", "C", "C", "C", "C", "C", "C", "C", "C", "C", "C", "C", "C", "C", "C", "C", "C", "C", "C", "C", "C", "C", "C", "C", "C", "C", "C", "C", "C", "C", "C", "C", "C", "C", "C", "C", "C", "C", "C", "C", "C", "C", "C", "C", "C", "C", "C", "C", "C", "C", "C", "C", "C", "C", "C", "C", "C", "C", "C", "C", "C", "C", "C", "C", "C", "C", "C", "C", "C", "C", "C", "C", "C", "C", "C", "C", "C", "C", "C", "C", "C", "C", "C", "C", "C", "C", "C", "C", "C", "C", "C", "C", "C", "C", "C", "C", "C", "C", "C", "C", "C", "C", "C", "C", "C", "C", "C", "C", "C", "C", "C", "C", "C", "C", "C", "H", "H", "H", "H", "H", "H", "H", "H", "H", "H", "H", "H", "Ni", "Ni", "Ni", "Ni", "Ni", "Ni", "Ni", "Ni", "W", "W", "W", "W", "Ni", "Ni", "Ni", "Ni", "Ni", "Ni", "Ni", "Ni", "Ni", "Ni", "Ni", "Ni", "W", "W", "Ni", "Ni", "Ni", "Ni", "Ni", "Ni", "Ni", "Ni", "W", "W", "Ni", "Ni", "Ni", "Ni", "Ni", "Ni", "Ni", "Ni", "W", "W", "Ni", "Ni", "Ni", "Ni"], "cartesian_positions_angstrom": [[0.292, 4.169, -15.294], [-6.002, 5.95, -15.294], [-1.964, 3.071, -15.27], [-1.713, 5.572, -15.262], [-5.74, 8.412, -15.27], [-8.008, 7.352, -15.263], [-3.718, 7.007, -15.272], [0.058, 1.665, -15.272], [-3.976, 4.524, -15.24], [-7.753, 9.865, -15.24], [-1.156, 4.254, -13.305], [-7.45, 6.034, -13.308], [-1.405, 1.744, -13.257], [-5.181, 7.086, -13.255], [-5.417, 4.593, -13.215], [0.878, 2.813, -13.215], [-7.193, 8.553, -13.171], [-3.416, 3.213, -13.171], [-3.17, 5.706, -13.188], [-9.463, 7.487, -13.186], [-1.255, 1.215, -10.341], [-8.815, 8.329, -10.337], [-2.509, 6.807, -10.345], [-2.518, 3.239, -10.342], [0.006, 3.239, -10.34], [-7.556, 10.356, -10.333], [-1.254, 4.769, -10.339], [-3.767, 4.774, -10.344], [-6.293, 8.329, -10.335], [-5.027, 6.801, -10.342], [-6.286, 4.768, -10.341], [-7.547, 6.798, -10.342], [-1.255, 1.799, -9.418], [-2.513, 6.219, -9.423], [1.257, 1.797, -9.416], [0.001, 2.652, -9.417], [-2.511, 2.653, -9.419], [-7.554, 9.768, -9.414], [-3.77, 5.361, -9.423], [-1.254, 5.364, -9.417], [-6.286, 5.358, -9.419], [-7.548, 6.207, -9.417], [-6.294, 8.922, -9.416], [-5.029, 6.214, -9.42], [2.518, 3.563, -8.188], [-8.81, 8.004, -8.186], [-1.258, 4.445, -8.192], [-2.517, 3.564, -8.189], [1.262, 4.448, -8.188], [-5.03, 3.567, -8.188], [-3.771, 4.45, -8.191], [-3.775, 8.005, -8.189], [0.004, 3.566, -8.189], [-7.548, 7.122, -8.189], [-6.292, 8.01, -8.188], [-5.036, 7.125, -8.191], [-1.258, 5.342, -6.928], [-1.254, 1.78, -6.925], [-2.514, 2.668, -6.928], [-7.55, 6.23, -6.924], [-7.551, 9.793, -6.924], [-2.517, 6.232, -6.925], [-6.292, 5.339, -6.926], [0.003, 2.672, -6.925], [-3.774, 5.339, -6.925], [-8.81, 8.902, -6.924], [-5.034, 6.23, -6.928], [-6.292, 8.903, -6.923], [-2.514, 3.564, -5.672], [-1.254, 4.452, -5.668], [1.261, 4.451, -5.665], [-5.035, 3.561, -5.666], [-3.776, 8.01, -5.667], [0.003, 3.56, -5.665], [-3.777, 4.45, -5.664], [-7.553, 7.119, -5.665], [2.52, 3.56, -5.664], [-5.034, 7.119, -5.668], [-6.294, 8.009, -5.666], [-8.81, 8.01, -5.666], [-2.518, 2.673, -4.41], [-3.779, 5.342, -4.405], [-1.259, 5.344, -4.408], [-1.259, 1.783, -4.406], [-7.554, 6.227, -4.406], [-2.521, 6.229, -4.408], [-6.294, 5.34, -4.409], [-7.55, 9.79, -4.406], [0.003, 2.667, -4.407], [1.263, 1.781, -4.408], [-5.036, 6.23, -4.407], [-6.294, 8.9, -4.407], [-7.553, 7.121, -3.147], [-6.294, 8.011, -3.147], [-2.518, 7.121, -3.147], [-3.777, 4.451, -3.147], [-5.036, 7.121, -3.147], [-3.777, 8.011, -3.147], [-2.518, 3.561, -3.147], [-1.259, 4.451, -3.147], [-7.553, 10.682, -3.147], [-8.812, 8.011, -3.147], [0.0, 3.561, -3.147], [-1.259, 0.89, -3.147], [-6.294, 8.902, -1.888], [-7.553, 6.231, -1.888], [-3.777, 5.341, -1.888], [-2.518, 6.231, -1.888], [-6.294, 5.341, -1.888], [-5.036, 6.231, -1.888], [-1.259, 5.341, -1.888], [-2.518, 2.67, -1.888], [-8.812, 8.902, -1.888], [-7.553, 9.792, -1.888], [-1.259, 1.78, -1.888], [0.0, 2.67, -1.888], [-7.553, 7.121, -0.629], [-6.294, 8.011, -0.629], [-2.518, 7.121, -0.629], [-3.777, 4.451, -0.629], [-5.036, 7.121, -0.629], [-3.777, 8.011, -0.629], [-2.518, 3.561, -0.629], [-1.259, 4.451, -0.629], [-7.553, 10.682, -0.629], [-8.812, 8.011, -0.629], [0.0, 3.561, -0.629], [1.259, 4.451, -0.629], [-6.294, 8.902, 0.629], [-7.553, 6.231, 0.629], [-3.777, 5.341, 0.629], [-2.518, 6.231, 0.629], [-6.294, 5.341, 0.629], [-5.036, 6.231, 0.629], [-1.259, 5.341, 0.629], [-2.518, 2.67, 0.629], [-8.812, 8.902, 0.629], [-7.553, 9.792, 0.629], [-1.259, 1.78, 0.629], [0.0, 2.67, 0.629], [-7.553, 7.121, 1.888], [-6.294, 8.011, 1.888], [-2.518, 7.121, 1.888], [-3.777, 4.451, 1.888], [-5.036, 7.121, 1.888], [-3.777, 8.011, 1.888], [-2.518, 3.561, 1.888], [-1.259, 4.451, 1.888], [-7.553, 10.682, 1.888], [-8.812, 8.011, 1.888], [0.0, 3.561, 1.888], [1.259, 4.451, 1.888], [-6.294, 8.902, 3.147], [-7.553, 6.231, 3.147], [-3.777, 5.341, 3.147], [-2.518, 6.231, 3.147], [-6.294, 5.341, 3.147], [-5.036, 6.231, 3.147], [-1.259, 5.341, 3.147], [-2.518, 2.67, 3.147], [-8.812, 8.902, 3.147], [-7.553, 9.792, 3.147], [-1.259, 1.78, 3.147], [0.0, 2.67, 3.147], [-2.519, 3.562, 4.407], [-0.003, 3.562, 4.406], [-5.034, 3.561, 4.409], [-5.036, 7.122, 4.409], [-1.261, 4.449, 4.407], [1.255, 4.449, 4.406], [-0.004, 0.002, 4.407], [-8.815, 8.01, 4.407], [-7.556, 7.123, 4.408], [-6.296, 8.009, 4.408], [-3.777, 4.451, 4.408], [-3.776, 8.009, 4.408], [-2.517, 2.67, 5.664], [-1.257, 5.339, 5.666], [-0.001, 2.672, 5.664], [-7.553, 9.792, 5.665], [-1.258, 1.781, 5.663], [-3.776, 5.34, 5.667], [-2.516, 6.229, 5.667], [-8.812, 8.903, 5.665], [-6.294, 8.901, 5.667], [-5.034, 6.231, 5.668], [-6.293, 5.339, 5.668], [-7.552, 6.231, 5.666], [-1.26, 4.446, 6.93], [-2.518, 3.56, 6.928], [1.257, 4.447, 6.924], [-0.0, 3.563, 6.928], [-3.775, 4.446, 6.93], [2.517, 3.565, 6.926], [-8.812, 8.008, 6.928], [-5.034, 3.563, 6.928], [-3.776, 8.005, 6.93], [-6.294, 8.007, 6.931], [-5.036, 7.123, 6.931], [-7.553, 7.124, 6.931], [-1.258, 5.361, 8.159], [-2.516, 2.651, 8.16], [-1.259, 1.797, 8.155], [-0.003, 2.651, 8.158], [-7.552, 9.775, 8.158], [-3.779, 5.36, 8.16], [-2.519, 6.212, 8.16], [-6.296, 5.358, 8.161], [1.258, 1.805, 8.155], [-5.038, 6.212, 8.163], [-6.294, 8.922, 8.16], [-7.552, 6.212, 8.161], [-1.259, 4.769, 9.082], [-2.512, 3.24, 9.082], [-2.524, 6.799, 9.084], [-1.256, 1.208, 9.075], [-7.552, 10.358, 9.082], [-0.002, 3.237, 9.081], [-6.295, 4.77, 9.083], [-8.818, 8.34, 9.079], [-3.78, 4.773, 9.082], [-5.039, 6.798, 9.085], [-6.288, 8.332, 9.081], [-7.552, 6.802, 9.086], [0.627, 4.027, 11.935], [-5.667, 5.807, 11.937], [-5.42, 8.3, 11.92], [-1.643, 2.961, 11.92], [0.357, 1.579, 11.964], [-3.419, 6.92, 11.965], [-3.655, 4.427, 12.004], [-7.431, 9.769, 12.008], [-1.387, 5.48, 12.056], [-7.681, 7.26, 12.055], [-1.084, 1.648, 13.989], [-4.86, 6.989, 13.99], [1.176, 2.727, 14.022], [-5.118, 4.507, 14.022], [-0.829, 4.161, 14.012], [-7.124, 5.941, 14.012], [-3.096, 3.102, 14.02], [-6.872, 8.442, 14.02], [-2.835, 5.564, 14.044], [-9.129, 7.345, 14.044], [-6.074, 9.595, 16.1], [-2.298, 4.254, 16.1], [-6.329, 7.098, 16.089], [-0.035, 5.318, 16.088], [-2.048, 6.754, 16.119], [-8.342, 8.534, 16.119], [-4.321, 5.688, 16.086], [1.973, 3.908, 16.086], [-4.071, 8.183, 16.087], [-0.295, 2.842, 16.087], [-5.782, 5.781, 18.159], [0.512, 4.001, 18.159], [-3.514, 6.837, 18.171], [0.262, 1.496, 18.171], [-1.751, 2.939, 18.172], [-5.528, 8.28, 18.172], [-1.497, 5.438, 18.185], [-7.791, 7.218, 18.185], [-3.765, 4.382, 18.174], [-7.541, 9.723, 18.173], [-2.958, 5.531, 20.258], [-9.252, 7.311, 20.258], [-3.208, 3.036, 20.257], [-6.984, 8.377, 20.257], [1.063, 2.685, 20.225], [-5.231, 4.465, 20.226], [-1.205, 1.623, 20.244], [-4.981, 6.964, 20.244], [-0.95, 4.121, 20.256], [-7.244, 5.901, 20.256]]}}, {"contact_face": "(121)", "contact_strains_percent": [-0.3, -2.1], "area_angstrom2": 53.8, "formula": "C192H24Ni56W14", "electron_barrier_eV": 4.86, "hole_barrier_eV": 0.44, "interface_energy_J_per_m2": 1.59, "k_mesh": [6, 2, 1], "largest_force_eV_per_angstrom": 0.246, "relaxation_settled": true, "thickest_mixed_layer_angstrom": 0.0, "contact_atoms": 70, "contact_atoms_over_3.6_angstrom_from_the_semiconductors": 70, "structure_from_the_learned_potential": {"lattice_angstrom": [[-2.518, 3.561, 0.0], [-10.071, -7.121, 0.0], [2.759, 1.099, 38.869]], "species": ["Ni", "Ni", "Ni", "Ni", "Ni", "Ni", "Ni", "Ni", "W", "W", "W", "W", "Ni", "Ni", "Ni", "Ni", "Ni", "Ni", "Ni", "Ni", "H", "H", "H", "H", "H", "H", "H", "H", "H", "H", "H", "H", "C", "C", "C", "C", "C", "C", "C", "C", "C", "C", "C", "C", "C", "C", "C", "C", "C", "C", "C", "C", "C", "C", "C", "C", "C", "C", "C", "C", "C", "C", "C", "C", "C", "C", "C", "C", "C", "C", "C", "C", "C", "C", "C", "C", "C", "C", "C", "C", "C", "C", "C", "C", "C", "C", "C", "C", "C", "C", "C", "C", "C", "C", "C", "C", "C", "C", "C", "C", "C", "C", "C", "C", "C", "C", "C", "C", "C", "C", "C", "C", "C", "C", "C", "C", "C", "C", "C", "C", "C", "C", "C", "C", "C", "C", "C", "C", "C", "C", "C", "C", "C", "C", "C", "C", "C", "C", "C", "C", "C", "C", "C", "C", "C", "C", "C", "C", "C", "C", "C", "C", "C", "C", "C", "C", "C", "C", "C", "C", "C", "C", "C", "C", "C", "C", "C", "C", "C", "C", "C", "C", "C", "C", "C", "C", "C", "C", "C", "C", "C", "C", "C", "C", "C", "C", "C", "C", "C", "C", "C", "C", "C", "C", "C", "C", "C", "C", "C", "C", "C", "C", "C", "C", "C", "C", "C", "C", "C", "C", "C", "C", "C", "C", "C", "C", "C", "C", "C", "C", "C", "C", "C", "C", "H", "H", "H", "H", "H", "H", "H", "H", "H", "H", "H", "H", "Ni", "Ni", "Ni", "Ni", "Ni", "Ni", "Ni", "Ni", "W", "W", "W", "W", "Ni", "Ni", "Ni", "Ni", "Ni", "Ni", "Ni", "Ni", "Ni", "Ni", "Ni", "Ni", "W", "W", "Ni", "Ni", "Ni", "Ni", "Ni", "Ni", "Ni", "Ni", "W", "W", "Ni", "Ni", "Ni", "Ni", "Ni", "Ni", "Ni", "Ni", "W", "W", "Ni", "Ni", "Ni", "Ni"], "cartesian_positions_angstrom": [[-6.284, -1.752, -15.316], [-10.06, -7.093, -15.312], [-8.278, -3.156, -15.316], [-5.993, -4.227, -15.315], [-2.217, 1.116, -15.31], [-1.983, -1.374, -15.309], [-3.996, -2.806, -15.292], [-10.291, -4.587, -15.293], [-8.037, -5.656, -15.256], [-4.261, -0.313, -15.252], [-6.839, -3.107, -13.343], [-3.062, 2.234, -13.333], [-7.085, -0.603, -13.283], [-10.86, -5.946, -13.278], [-4.812, -1.652, -13.243], [-11.106, -3.432, -13.241], [-8.876, -4.511, -13.222], [-9.106, -2.018, -13.216], [-5.099, 0.83, -13.213], [-2.811, -0.236, -13.212], [-5.035, -0.337, -10.343], [-10.069, -3.869, -10.333], [-1.253, 1.208, -10.334], [-3.778, -2.355, -10.339], [-7.558, -0.328, -10.334], [-8.825, -2.344, -10.33], [-2.514, 3.252, -10.322], [-8.809, -5.902, -10.34], [-6.306, -2.349, -10.327], [-7.56, -3.88, -10.331], [-2.51, -0.32, -10.332], [-3.79, 1.204, -10.331], [-5.037, -0.912, -9.412], [-10.073, -4.466, -9.414], [-11.329, -5.323, -9.412], [-2.522, 2.648, -9.407], [-3.78, -1.768, -9.415], [-7.558, -0.907, -9.406], [-8.817, -5.322, -9.413], [-8.818, -1.759, -9.405], [-2.521, -0.915, -9.413], [-3.781, 1.792, -9.408], [-6.301, -1.76, -9.403], [-7.559, -4.468, -9.407], [-5.039, -0.004, -8.181], [-6.296, 0.885, -8.182], [-11.334, -2.672, -8.188], [-1.258, 0.89, -8.181], [-12.59, -3.557, -8.182], [-10.079, -3.556, -8.186], [-3.777, 0.879, -8.178], [-6.304, -2.67, -8.173], [-8.82, -2.677, -8.178], [-2.512, -0.001, -8.185], [-7.56, -3.555, -8.18], [-5.043, -3.554, -8.176], [-3.779, -1.783, -6.918], [-8.82, -5.345, -6.928], [-3.777, 1.779, -6.923], [-6.293, -1.776, -6.913], [-5.033, -0.887, -6.919], [-7.557, -0.887, -6.917], [-8.82, -1.778, -6.922], [-2.519, 2.668, -6.924], [-11.333, -5.343, -6.921], [-7.564, -4.447, -6.92], [-2.519, -0.891, -6.92], [-10.076, -4.45, -6.925], [-5.039, -3.56, -5.654], [-6.296, -2.667, -5.657], [-5.034, -0.002, -5.661], [-2.52, -0.004, -5.659], [-6.294, 0.889, -5.655], [-3.776, 0.89, -5.665], [-8.819, -2.666, -5.66], [-7.558, -3.554, -5.66], [-12.588, -3.562, -5.669], [-11.332, -2.669, -5.668], [-1.259, 0.888, -5.664], [-10.074, -3.563, -5.663], [-7.552, -0.893, -4.4], [-7.556, -4.449, -4.404], [-5.037, -0.886, -4.403], [-2.516, -0.89, -4.399], [-3.778, -1.774, -4.399], [-6.292, -1.779, -4.399], [-3.778, 1.778, -4.406], [-8.813, -1.778, -4.401], [-11.335, -5.345, -4.404], [-2.521, 2.672, -4.409], [-8.812, -5.344, -4.408], [-10.075, -4.455, -4.404], [-2.518, 0.0, -3.147], [-3.777, -2.67, -3.147], [0.0, 0.0, -3.147], [-3.777, 0.89, -3.147], [-10.071, -3.561, -3.147], [-1.259, 0.89, -3.147], [-7.553, -3.561, -3.147], [-8.812, -6.231, -3.147], [-5.036, -3.561, -3.147], [-8.812, -2.67, -3.147], [-5.036, 0.0, -3.147], [-6.294, -2.67, -3.147], [-1.259, 1.78, -1.888], [-2.518, -0.89, -1.888], [-8.812, -5.341, -1.888], [-2.518, 2.67, -1.888], [-8.812, -1.78, -1.888], [-10.071, -4.451, -1.888], [-6.294, -1.78, -1.888], [-7.553, -4.451, -1.888], [-3.777, -1.78, -1.888], [-7.553, -0.89, -1.888], [-3.777, 1.78, -1.888], [-5.036, -0.89, -1.888], [-10.071, -3.561, -0.629], [-1.259, 0.89, -0.629], [-7.553, -3.561, -0.629], [-8.812, -6.231, -0.629], [-5.036, -3.561, -0.629], [-8.812, -2.67, -0.629], [-5.036, 0.0, -0.629], [-6.294, -2.67, -0.629], [-2.518, 0.0, -0.629], [-3.777, -2.67, -0.629], [0.0, 0.0, -0.629], [-3.777, 0.89, -0.629], [-8.812, -1.78, 0.629], [-10.071, -4.451, 0.629], [-6.294, -1.78, 0.629], [-7.553, -4.451, 0.629], [-3.777, -1.78, 0.629], [-7.553, -0.89, 0.629], [-3.777, 1.78, 0.629], [-5.036, -0.89, 0.629], [-11.33, -5.341, 0.629], [-2.518, -0.89, 0.629], [-8.812, -5.341, 0.629], [-2.518, 2.67, 0.629], [-5.036, -3.561, 1.888], [-8.812, -2.67, 1.888], [-5.036, 0.0, 1.888], [-6.294, -2.67, 1.888], [-2.518, 0.0, 1.888], [-3.777, -2.67, 1.888], [0.0, 0.0, 1.888], [-3.777, 0.89, 1.888], [-10.071, -3.561, 1.888], [-1.259, 0.89, 1.888], [-7.553, -3.561, 1.888], [-11.33, -2.67, 1.888], [-3.777, -1.78, 3.147], [-7.553, -0.89, 3.147], [-3.777, 1.78, 3.147], [-5.036, -0.89, 3.147], [-1.259, 1.78, 3.147], [-2.518, -0.89, 3.147], [-8.812, -5.341, 3.147], [-2.518, 2.67, 3.147], [-8.812, -1.78, 3.147], [-10.071, -4.451, 3.147], [-6.294, -1.78, 3.147], [-7.553, -4.451, 3.147], [-1.258, 0.889, 4.402], [-6.298, 0.893, 4.405], [-6.293, -2.664, 4.405], [-5.036, 0.003, 4.403], [-2.516, -0.001, 4.401], [-11.332, -2.667, 4.4], [-3.774, 0.89, 4.405], [-8.813, -2.668, 4.404], [-5.039, -3.557, 4.398], [-7.551, -3.554, 4.4], [-10.069, -7.119, 4.4], [-10.073, -3.554, 4.402], [-6.297, -1.776, 5.659], [-3.775, 1.784, 5.658], [-2.515, -0.888, 5.659], [-1.257, 1.78, 5.659], [-3.774, -1.776, 5.662], [-8.815, -5.338, 5.655], [-7.553, -0.886, 5.656], [-5.037, -0.893, 5.658], [-8.812, -1.777, 5.662], [-2.516, 2.67, 5.653], [-7.555, -4.449, 5.657], [-10.072, -4.448, 5.656], [-2.519, -0.001, 6.919], [-3.777, 0.89, 6.911], [-10.074, -3.56, 6.915], [-11.33, -2.667, 6.912], [-12.586, -3.56, 6.909], [-1.258, 0.886, 6.914], [-7.556, -3.559, 6.916], [-6.295, 0.891, 6.917], [-6.298, -2.667, 6.915], [-8.815, -2.672, 6.918], [-7.555, 0.004, 6.916], [-5.035, 0.001, 6.915], [-2.519, -0.896, 8.176], [-2.516, 2.668, 8.168], [-3.778, -1.78, 8.178], [-11.329, -5.339, 8.171], [-3.776, 1.784, 8.168], [-10.068, -4.454, 8.174], [-7.552, -4.455, 8.172], [-8.81, -5.34, 8.174], [-5.038, -0.896, 8.173], [-6.3, -1.774, 8.174], [-8.811, -1.777, 8.173], [-7.556, -0.89, 8.175], [-10.066, -7.106, 9.398], [-1.255, 0.868, 9.398], [-6.296, 0.869, 9.406], [-3.776, 0.868, 9.393], [-2.516, 0.017, 9.403], [-10.069, -3.54, 9.402], [-7.552, -3.541, 9.399], [-5.035, 0.02, 9.398], [-11.329, -2.689, 9.401], [-8.81, -2.687, 9.402], [-5.039, -3.539, 9.403], [-6.295, -2.687, 9.397], [-2.511, 2.978, 10.316], [-1.257, 1.463, 10.318], [-3.781, -2.096, 10.326], [-10.052, -4.138, 10.32], [-2.513, -0.575, 10.324], [-3.79, 1.46, 10.314], [-7.556, -4.136, 10.319], [-7.545, -0.573, 10.323], [-5.026, -0.565, 10.322], [-6.299, -2.084, 10.312], [-8.81, -5.662, 10.325], [-8.811, -2.105, 10.328], [-10.37, -3.511, 13.173], [-4.074, -1.731, 13.174], [-6.365, -0.665, 13.178], [-10.142, -6.004, 13.182], [-8.136, -4.592, 13.198], [-4.359, 0.747, 13.201], [-8.383, -2.078, 13.24], [-2.088, -0.3, 13.246], [-6.111, -3.135, 13.297], [-2.335, 2.207, 13.307], [-4.907, -0.593, 15.211], [-11.202, -2.372, 15.212], [-8.95, -3.441, 15.251], [-5.174, 1.9, 15.254], [-7.186, 0.469, 15.273], [-6.953, -2.021, 15.275], [-3.178, 3.322, 15.281], [-10.963, -4.87, 15.279], [-9.181, -0.934, 15.276], [-2.887, 0.847, 15.281], [-7.781, -0.86, 17.346], [-1.488, 0.922, 17.351], [-5.502, -1.932, 17.325], [-11.797, -3.711, 17.329], [-3.756, 1.981, 17.361], [-7.532, -3.361, 17.358], [-5.77, 0.546, 17.332], [-9.546, -4.795, 17.335], [-3.498, -0.524, 17.33], [-9.792, -2.304, 17.329], [-4.087, -1.862, 19.398], [-10.382, -3.641, 19.4], [-4.321, 0.626, 19.406], [-8.098, -4.714, 19.407], [-10.129, -6.134, 19.417], [-6.352, -0.794, 19.413], [-2.09, -0.434, 19.426], [-8.384, -2.215, 19.424], [-2.325, 2.055, 19.434], [-6.101, -3.287, 19.43], [-2.914, 0.717, 21.501], [-9.208, -1.064, 21.5], [-3.159, 3.208, 21.499], [-6.935, -2.135, 21.495], [-8.95, -3.567, 21.472], [-5.173, 1.773, 21.471], [-10.98, -4.996, 21.507], [-7.203, 0.343, 21.503], [-11.219, -2.508, 21.486], [-4.924, -0.729, 21.482]]}, "structure_relaxed_in_r2scan": {"lattice_angstrom": [[-2.518, 3.561, 0.0], [-10.071, -7.121, 0.0], [2.764, 1.105, 38.863]], "species": ["Ni", "Ni", "Ni", "Ni", "Ni", "Ni", "Ni", "Ni", "W", "W", "W", "W", "Ni", "Ni", "Ni", "Ni", "Ni", "Ni", "Ni", "Ni", "H", "H", "H", "H", "H", "H", "H", "H", "H", "H", "H", "H", "C", "C", "C", "C", "C", "C", "C", "C", "C", "C", "C", "C", "C", "C", "C", "C", "C", "C", "C", "C", "C", "C", "C", "C", "C", "C", "C", "C", "C", "C", "C", "C", "C", "C", "C", "C", "C", "C", "C", "C", "C", "C", "C", "C", "C", "C", "C", "C", "C", "C", "C", "C", "C", "C", "C", "C", "C", "C", "C", "C", "C", "C", "C", "C", "C", "C", "C", "C", "C", "C", "C", "C", "C", "C", "C", "C", "C", "C", "C", "C", "C", "C", "C", "C", "C", "C", "C", "C", "C", "C", "C", "C", "C", "C", "C", "C", "C", "C", "C", "C", "C", "C", "C", "C", "C", "C", "C", "C", "C", "C", "C", "C", "C", "C", "C", "C", "C", "C", "C", "C", "C", "C", "C", "C", "C", "C", "C", "C", "C", "C", "C", "C", "C", "C", "C", "C", "C", "C", "C", "C", "C", "C", "C", "C", "C", "C", "C", "C", "C", "C", "C", "C", "C", "C", "C", "C", "C", "C", "C", "C", "C", "C", "C", "C", "C", "C", "C", "C", "C", "C", "C", "C", "C", "C", "C", "C", "C", "C", "C", "C", "C", "C", "C", "C", "C", "C", "C", "C", "C", "C", "C", "C", "H", "H", "H", "H", "H", "H", "H", "H", "H", "H", "H", "H", "Ni", "Ni", "Ni", "Ni", "Ni", "Ni", "Ni", "Ni", "W", "W", "W", "W", "Ni", "Ni", "Ni", "Ni", "Ni", "Ni", "Ni", "Ni", "Ni", "Ni", "Ni", "Ni", "W", "W", "Ni", "Ni", "Ni", "Ni", "Ni", "Ni", "Ni", "Ni", "W", "W", "Ni", "Ni", "Ni", "Ni", "Ni", "Ni", "Ni", "Ni", "W", "W", "Ni", "Ni", "Ni", "Ni"], "cartesian_positions_angstrom": [[-6.28, -1.75, -15.318], [-10.057, -7.091, -15.316], [-8.272, -3.173, -15.287], [-5.998, -4.244, -15.294], [-2.221, 1.098, -15.292], [-1.978, -1.392, -15.286], [-3.998, -2.805, -15.297], [-10.292, -4.586, -15.295], [-8.038, -5.656, -15.262], [-4.261, -0.315, -15.263], [-6.843, -3.088, -13.33], [-3.066, 2.253, -13.328], [-7.08, -0.597, -13.282], [-10.857, -5.94, -13.279], [-4.807, -1.652, -13.241], [-11.101, -3.431, -13.238], [-8.885, -4.502, -13.21], [-9.132, -2.007, -13.192], [-5.109, 0.838, -13.21], [-2.839, -0.226, -13.19], [-5.03, -0.317, -10.332], [-10.066, -3.883, -10.335], [-1.256, 1.204, -10.331], [-3.769, -2.345, -10.335], [-7.542, -0.321, -10.335], [-8.807, -2.352, -10.34], [-2.509, 3.24, -10.336], [-8.803, -5.914, -10.336], [-6.28, -2.346, -10.336], [-7.549, -3.883, -10.336], [-2.51, -0.313, -10.334], [-3.773, 1.211, -10.336], [-5.03, -0.905, -9.41], [-10.065, -4.471, -9.412], [-11.325, -5.324, -9.411], [-2.512, 2.65, -9.412], [-3.772, -1.758, -9.412], [-7.545, -0.909, -9.413], [-8.807, -5.326, -9.414], [-8.804, -1.764, -9.416], [-2.513, -0.904, -9.412], [-3.772, 1.8, -9.413], [-6.286, -1.758, -9.411], [-7.548, -4.472, -9.413], [-5.032, 0.007, -8.184], [-6.289, 0.889, -8.185], [-11.324, -2.674, -8.182], [-1.254, 0.887, -8.18], [-12.584, -3.558, -8.181], [-10.066, -3.559, -8.184], [-3.774, 0.888, -8.182], [-6.287, -2.675, -8.187], [-8.806, -2.675, -8.184], [-2.514, 0.006, -8.18], [-7.546, -3.56, -8.185], [-5.027, -3.558, -8.185], [-3.772, -1.781, -6.923], [-8.806, -5.34, -6.92], [-3.774, 1.781, -6.922], [-6.291, -1.782, -6.925], [-5.033, -0.89, -6.927], [-7.55, -0.89, -6.924], [-8.806, -1.783, -6.922], [-2.514, 2.671, -6.919], [-11.324, -5.34, -6.918], [-7.545, -4.452, -6.924], [-2.515, -0.889, -6.92], [-10.065, -4.448, -6.92], [-5.033, -3.563, -5.664], [-6.289, -2.671, -5.664], [-5.034, -0.001, -5.664], [-2.515, 0.001, -5.662], [-6.294, 0.889, -5.664], [-3.774, 0.89, -5.662], [-8.808, -2.671, -5.663], [-7.549, -3.562, -5.663], [-12.585, -3.561, -5.66], [-11.327, -2.672, -5.661], [-1.256, 0.889, -5.658], [-10.066, -3.559, -5.661], [-7.552, -0.889, -4.404], [-7.549, -4.451, -4.402], [-5.034, -0.892, -4.403], [-2.516, -0.89, -4.403], [-3.774, -1.783, -4.404], [-6.295, -1.783, -4.404], [-3.774, 1.78, -4.403], [-8.809, -1.782, -4.404], [-11.325, -5.341, -4.401], [-2.514, 2.669, -4.403], [-8.812, -5.339, -4.403], [-10.071, -4.448, -4.404], [-2.518, 0.0, -3.147], [-3.777, -2.67, -3.147], [0.0, 0.0, -3.147], [-3.777, 0.89, -3.147], [-10.071, -3.561, -3.147], [-1.259, 0.89, -3.147], [-7.553, -3.561, -3.147], [-8.812, -6.231, -3.147], [-5.036, -3.561, -3.147], [-8.812, -2.67, -3.147], [-5.036, 0.0, -3.147], [-6.294, -2.67, -3.147], [-1.259, 1.78, -1.888], [-2.518, -0.89, -1.888], [-8.812, -5.341, -1.888], [-2.518, 2.67, -1.888], [-8.812, -1.78, -1.888], [-10.071, -4.451, -1.888], [-6.294, -1.78, -1.888], [-7.553, -4.451, -1.888], [-3.777, -1.78, -1.888], [-7.553, -0.89, -1.888], [-3.777, 1.78, -1.888], [-5.036, -0.89, -1.888], [-10.071, -3.561, -0.629], [-1.259, 0.89, -0.629], [-7.553, -3.561, -0.629], [-8.812, -6.231, -0.629], [-5.036, -3.561, -0.629], [-8.812, -2.67, -0.629], [-5.036, 0.0, -0.629], [-6.294, -2.67, -0.629], [-2.518, 0.0, -0.629], [-3.777, -2.67, -0.629], [0.0, 0.0, -0.629], [-3.777, 0.89, -0.629], [-8.812, -1.78, 0.629], [-10.071, -4.451, 0.629], [-6.294, -1.78, 0.629], [-7.553, -4.451, 0.629], [-3.777, -1.78, 0.629], [-7.553, -0.89, 0.629], [-3.777, 1.78, 0.629], [-5.036, -0.89, 0.629], [-11.33, -5.341, 0.629], [-2.518, -0.89, 0.629], [-8.812, -5.341, 0.629], [-2.518, 2.67, 0.629], [-5.036, -3.561, 1.888], [-8.812, -2.67, 1.888], [-5.036, 0.0, 1.888], [-6.294, -2.67, 1.888], [-2.518, 0.0, 1.888], [-3.777, -2.67, 1.888], [0.0, 0.0, 1.888], [-3.777, 0.89, 1.888], [-10.071, -3.561, 1.888], [-1.259, 0.89, 1.888], [-7.553, -3.561, 1.888], [-11.33, -2.67, 1.888], [-3.777, -1.78, 3.147], [-7.553, -0.89, 3.147], [-3.777, 1.78, 3.147], [-5.036, -0.89, 3.147], [-1.259, 1.78, 3.147], [-2.518, -0.89, 3.147], [-8.812, -5.341, 3.147], [-2.518, 2.67, 3.147], [-8.812, -1.78, 3.147], [-10.071, -4.451, 3.147], [-6.294, -1.78, 3.147], [-7.553, -4.451, 3.147], [-1.259, 0.891, 4.403], [-6.295, 0.891, 4.4], [-6.293, -2.673, 4.401], [-5.038, -0.002, 4.404], [-2.516, -0.002, 4.404], [-11.331, -2.672, 4.402], [-3.777, 0.889, 4.404], [-8.812, -2.67, 4.403], [-5.034, -3.563, 4.401], [-7.554, -3.564, 4.402], [-10.072, -7.124, 4.404], [-10.07, -3.562, 4.405], [-6.293, -1.785, 5.661], [-3.776, 1.779, 5.665], [-2.519, -0.892, 5.663], [-1.259, 1.78, 5.663], [-3.776, -1.784, 5.662], [-8.812, -5.343, 5.663], [-7.551, -0.892, 5.66], [-5.035, -0.892, 5.662], [-8.812, -1.78, 5.662], [-2.518, 2.67, 5.664], [-7.554, -4.451, 5.664], [-10.07, -4.452, 5.664], [-2.517, 0.0, 6.923], [-3.778, 0.891, 6.927], [-10.069, -3.562, 6.924], [-11.33, -2.672, 6.925], [-12.591, -3.562, 6.923], [-1.258, 0.892, 6.924], [-7.556, -3.563, 6.922], [-6.295, 0.892, 6.922], [-6.294, -2.674, 6.923], [-8.811, -2.668, 6.926], [-7.548, -0.004, 6.922], [-5.037, -0.001, 6.923], [-2.518, -0.892, 8.186], [-2.518, 2.668, 8.186], [-3.775, -1.778, 8.184], [-11.33, -5.337, 8.185], [-3.776, 1.783, 8.19], [-10.07, -4.453, 8.188], [-7.553, -4.451, 8.185], [-8.812, -5.338, 8.187], [-5.034, -0.893, 8.187], [-6.293, -1.781, 8.187], [-8.813, -1.776, 8.187], [-7.552, -0.894, 8.185], [-10.07, -7.1, 9.412], [-1.26, 0.871, 9.413], [-6.292, 0.874, 9.414], [-3.779, 0.869, 9.419], [-2.518, 0.017, 9.418], [-10.068, -3.542, 9.418], [-7.557, -3.542, 9.417], [-5.038, 0.016, 9.419], [-11.328, -2.689, 9.418], [-8.814, -2.685, 9.418], [-5.033, -3.545, 9.418], [-6.294, -2.693, 9.415], [-2.516, 2.996, 10.337], [-1.254, 1.456, 10.339], [-3.771, -2.096, 10.336], [-10.067, -4.133, 10.339], [-2.52, -0.565, 10.344], [-3.784, 1.459, 10.342], [-7.56, -4.126, 10.343], [-7.554, -0.574, 10.341], [-5.031, -0.572, 10.34], [-6.294, -2.095, 10.334], [-8.81, -5.667, 10.343], [-8.817, -2.099, 10.341], [-10.363, -3.526, 13.181], [-4.068, -1.746, 13.18], [-6.337, -0.68, 13.166], [-10.114, -6.019, 13.17], [-8.145, -4.596, 13.209], [-4.368, 0.745, 13.209], [-8.391, -2.087, 13.252], [-2.096, -0.308, 13.252], [-6.11, -3.159, 13.304], [-2.333, 2.182, 13.302], [-4.913, -0.592, 15.234], [-11.208, -2.372, 15.235], [-8.954, -3.442, 15.267], [-5.177, 1.898, 15.267], [-7.198, 0.486, 15.259], [-6.955, -2.004, 15.266], [-3.178, 3.337, 15.266], [-10.975, -4.855, 15.26], [-9.19, -0.937, 15.29], [-2.895, 0.843, 15.289], [-7.775, -0.868, 17.346], [-1.481, 0.912, 17.346], [-5.506, -1.941, 17.334], [-11.8, -3.721, 17.335], [-3.754, 1.981, 17.364], [-7.531, -3.36, 17.365], [-5.776, 0.549, 17.332], [-9.553, -4.791, 17.333], [-3.507, -0.518, 17.331], [-9.801, -2.298, 17.332], [-4.082, -1.865, 19.404], [-10.376, -3.645, 19.405], [-4.321, 0.625, 19.416], [-8.098, -4.715, 19.416], [-10.13, -6.132, 19.418], [-6.353, -0.792, 19.417], [-2.09, -0.429, 19.418], [-8.384, -2.209, 19.419], [-2.33, 2.061, 19.431], [-6.106, -3.28, 19.43], [-2.904, 0.714, 21.503], [-9.199, -1.066, 21.504], [-3.153, 3.208, 21.502], [-6.93, -2.133, 21.502], [-8.952, -3.564, 21.471], [-5.175, 1.777, 21.47], [-10.976, -4.983, 21.501], [-7.2, 0.358, 21.5], [-11.225, -2.495, 21.49], [-4.93, -0.715, 21.489]]}}, {"contact_face": "(211)", "contact_strains_percent": [-0.3, -2.1], "area_angstrom2": 53.8, "formula": "C168H24Ni48W10", "electron_barrier_eV": 4.85, "hole_barrier_eV": 0.45, "interface_energy_J_per_m2": 1.89, "k_mesh": [6, 2, 1], "largest_force_eV_per_angstrom": 0.279, "relaxation_settled": true, "thickest_mixed_layer_angstrom": 0.0, "contact_atoms": 58, "contact_atoms_over_3.6_angstrom_from_the_semiconductors": 50, "structure_from_the_learned_potential": {"lattice_angstrom": [[-2.518, 3.561, 0.0], [-10.071, -7.121, 0.0], [0.585, 2.255, 33.54]], "species": ["Ni", "Ni", "Ni", "Ni", "Ni", "Ni", "W", "W", "Ni", "Ni", "Ni", "Ni", "Ni", "Ni", "Ni", "Ni", "H", "H", "H", "H", "H", "H", "H", "H", "H", "H", "H", "H", "C", "C", "C", "C", "C", "C", "C", "C", "C", "C", "C", "C", "C", "C", "C", "C", "C", "C", "C", "C", "C", "C", "C", "C", "C", "C", "C", "C", "C", "C", "C", "C", "C", "C", "C", "C", "C", "C", "C", "C", "C", "C", "C", "C", "C", "C", "C", "C", "C", "C", "C", "C", "C", "C", "C", "C", "C", "C", "C", "C", "C", "C", "C", "C", "C", "C", "C", "C", "C", "C", "C", "C", "C", "C", "C", "C", "C", "C", "C", "C", "C", "C", "C", "C", "C", "C", "C", "C", "C", "C", "C", "C", "C", "C", "C", "C", "C", "C", "C", "C", "C", "C", "C", "C", "C", "C", "C", "C", "C", "C", "C", "C", "C", "C", "C", "C", "C", "C", "C", "C", "C", "C", "C", "C", "C", "C", "C", "C", "C", "C", "C", "C", "C", "C", "C", "C", "C", "C", "C", "C", "C", "C", "C", "C", "C", "C", "C", "C", "C", "C", "C", "C", "C", "C", "C", "C", "C", "C", "C", "C", "C", "C", "C", "C", "C", "C", "C", "C", "H", "H", "H", "H", "H", "H", "H", "H", "H", "H", "H", "H", "Ni", "Ni", "Ni", "Ni", "Ni", "Ni", "Ni", "Ni", "W", "W", "Ni", "Ni", "Ni", "Ni", "Ni", "Ni", "Ni", "Ni", "W", "W", "Ni", "Ni", "Ni", "Ni", "Ni", "Ni", "Ni", "Ni", "W", "W", "Ni", "Ni", "Ni", "Ni", "Ni", "Ni", "Ni", "Ni", "W", "W", "Ni", "Ni"], "cartesian_positions_angstrom": [[-1.982, -0.144, -13.886], [-8.277, -1.924, -13.887], [-5.797, -1.943, -13.465], [-12.091, -3.722, -13.457], [-3.371, -2.019, -12.979], [-9.666, -3.797, -12.972], [-3.419, 1.491, -12.619], [-7.197, -3.851, -12.621], [-7.232, -0.324, -12.192], [-11.006, -5.67, -12.185], [-4.784, -0.382, -11.889], [-8.562, -5.72, -11.882], [-2.349, -0.389, -11.437], [-8.646, -2.156, -11.435], [-6.217, -2.252, -11.144], [-2.446, 3.067, -11.127], [-2.521, 2.981, -9.086], [-2.515, -0.571, -9.076], [-6.308, -2.098, -9.086], [-8.818, -2.099, -9.078], [-1.253, 1.46, -9.068], [-3.778, -2.097, -9.074], [-8.809, -5.657, -9.07], [-10.067, -4.135, -9.075], [-7.552, -4.136, -9.07], [-7.55, -0.566, -9.071], [-3.773, 1.454, -9.075], [-5.032, -0.571, -9.076], [-6.294, 0.874, -8.151], [-10.071, -3.547, -8.15], [-1.258, 0.871, -8.147], [-3.776, 0.87, -8.149], [-11.328, -2.692, -8.149], [-2.516, 0.024, -8.146], [-5.033, -3.537, -8.149], [-7.554, -3.546, -8.149], [-8.814, -2.697, -8.148], [-5.037, 0.02, -8.152], [-10.071, -7.095, -8.143], [-6.296, -2.697, -8.143], [-6.295, -1.775, -6.925], [-2.513, -0.892, -6.922], [-3.773, -1.775, -6.923], [-3.776, 1.78, -6.922], [-11.324, -5.343, -6.919], [-10.067, -4.456, -6.919], [-5.034, -0.892, -6.924], [-7.553, -0.89, -6.923], [-8.81, -5.342, -6.919], [-2.514, 2.662, -6.924], [-8.809, -1.778, -6.925], [-7.552, -4.458, -6.921], [-10.065, -3.56, -5.662], [-5.035, 0.001, -5.662], [-1.257, 0.888, -5.659], [-2.516, -0.002, -5.66], [-7.551, 0.0, -5.663], [0.002, -0.002, -5.662], [-6.292, -2.67, -5.663], [-3.776, -2.669, -5.664], [-3.774, 0.889, -5.661], [-8.809, -6.233, -5.659], [-8.807, -2.669, -5.661], [-7.55, -3.564, -5.663], [-10.069, -4.449, -4.404], [-2.518, -0.892, -4.402], [-5.037, -0.892, -4.406], [-6.296, -1.78, -4.403], [-7.553, -0.888, -4.407], [-7.551, -4.453, -4.405], [-11.326, -5.339, -4.405], [-8.809, -1.779, -4.404], [-2.514, 2.67, -4.404], [-3.775, 1.783, -4.405], [-8.812, -5.339, -4.403], [-3.777, -1.779, -4.406], [-2.518, 0.0, -3.147], [-3.777, -2.67, -3.147], [0.0, 0.0, -3.147], [-3.777, 0.89, -3.147], [-10.071, -3.561, -3.147], [-1.259, 0.89, -3.147], [-7.553, -3.561, -3.147], [-8.812, -6.231, -3.147], [-5.036, -3.561, -3.147], [-8.812, -2.67, -3.147], [-5.036, 0.0, -3.147], [-6.294, -2.67, -3.147], [-1.259, 1.78, -1.888], [-2.518, -0.89, -1.888], [-8.812, -5.341, -1.888], [-2.518, 2.67, -1.888], [-8.812, -1.78, -1.888], [-10.071, -4.451, -1.888], [-6.294, -1.78, -1.888], [-7.553, -4.451, -1.888], [-3.777, -1.78, -1.888], [-7.553, -0.89, -1.888], [-3.777, 1.78, -1.888], [-5.036, -0.89, -1.888], [-10.071, -3.561, -0.629], [-1.259, 0.89, -0.629], [-7.553, -3.561, -0.629], [-8.812, -6.231, -0.629], [-5.036, -3.561, -0.629], [-8.812, -2.67, -0.629], [-5.036, 0.0, -0.629], [-6.294, -2.67, -0.629], [-2.518, 0.0, -0.629], [-3.777, -2.67, -0.629], [0.0, 0.0, -0.629], [-3.777, 0.89, -0.629], [-8.812, -1.78, 0.629], [-10.071, -4.451, 0.629], [-6.294, -1.78, 0.629], [-7.553, -4.451, 0.629], [-3.777, -1.78, 0.629], [-7.553, -0.89, 0.629], [-3.777, 1.78, 0.629], [-5.036, -0.89, 0.629], [-11.33, -5.341, 0.629], [-2.518, -0.89, 0.629], [-8.812, -5.341, 0.629], [-2.518, 2.67, 0.629], [-5.036, -3.561, 1.888], [-8.812, -2.67, 1.888], [-5.036, 0.0, 1.888], [-6.294, -2.67, 1.888], [-2.518, 0.0, 1.888], [-3.777, -2.67, 1.888], [0.0, 0.0, 1.888], [-3.777, 0.89, 1.888], [-10.071, -3.561, 1.888], [-1.259, 0.89, 1.888], [-7.553, -3.561, 1.888], [-11.33, -2.67, 1.888], [-3.777, -1.78, 3.147], [-7.553, -0.89, 3.147], [-3.777, 1.78, 3.147], [-5.036, -0.89, 3.147], [-1.259, 1.78, 3.147], [-2.518, -0.89, 3.147], [-8.812, -5.341, 3.147], [-2.518, 2.67, 3.147], [-8.812, -1.78, 3.147], [-10.071, -4.451, 3.147], [-6.294, -1.78, 3.147], [-7.553, -4.451, 3.147], [-6.297, 0.888, 4.403], [-10.079, -3.562, 4.404], [-2.519, 0.001, 4.404], [-1.262, 0.89, 4.407], [-5.038, -0.0, 4.406], [-7.556, -3.557, 4.404], [-10.074, -7.12, 4.406], [-6.296, -2.671, 4.404], [-8.819, -2.675, 4.402], [-3.778, 0.887, 4.402], [-5.039, -3.56, 4.403], [-11.335, -2.67, 4.405], [-5.034, -0.892, 5.662], [-10.071, -4.446, 5.667], [-11.327, -5.343, 5.666], [-7.554, -4.447, 5.66], [-2.513, -0.892, 5.66], [-3.775, -1.781, 5.66], [-2.514, 2.67, 5.664], [-3.772, 1.776, 5.663], [-8.815, -1.78, 5.657], [-6.291, -1.782, 5.662], [-7.552, -0.894, 5.658], [-8.812, -5.339, 5.662], [-6.299, 0.89, 6.919], [-6.296, -2.674, 6.922], [-3.779, 0.888, 6.925], [-7.556, -3.558, 6.92], [-1.26, 0.884, 6.924], [-11.331, -2.674, 6.924], [-10.071, -3.555, 6.928], [-2.521, 0.003, 6.921], [-8.812, -2.669, 6.922], [-7.554, -0.001, 6.918], [-5.039, 0.006, 6.922], [-12.589, -3.558, 6.924], [-8.812, -5.316, 8.146], [-5.037, -0.913, 8.145], [-3.776, -1.759, 8.147], [-11.329, -5.324, 8.154], [-2.515, -0.913, 8.145], [-6.294, -1.76, 8.152], [-3.775, 1.801, 8.152], [-10.071, -4.472, 8.152], [-7.553, -4.468, 8.15], [-8.81, -1.752, 8.146], [-2.518, 2.649, 8.15], [-7.55, -0.907, 8.149], [-3.772, -2.344, 9.072], [-10.074, -3.884, 9.075], [-6.293, -2.356, 9.073], [-7.556, -3.879, 9.073], [-1.252, 1.216, 9.082], [-3.77, 1.22, 9.078], [-2.522, 3.237, 9.076], [-7.549, -0.321, 9.073], [-2.512, -0.324, 9.079], [-8.801, -5.915, 9.09], [-8.813, -2.347, 9.078], [-5.032, -0.311, 9.091], [-5.152, -0.4, 11.13], [-8.934, -5.766, 11.147], [-9.024, -2.293, 11.436], [-2.732, -0.498, 11.44], [-6.587, -2.293, 11.882], [-2.812, 3.048, 11.891], [-4.141, -2.346, 12.184], [-10.432, -4.133, 12.192], [-7.95, -4.161, 12.62], [-4.175, 1.18, 12.619], [-7.999, -0.658, 12.974], [-1.706, 1.124, 12.983], [-5.575, -0.729, 13.456], [-9.351, -6.069, 13.465], [-9.391, -2.528, 13.885], [-3.097, -0.747, 13.885], [-3.163, 2.756, 14.296], [-6.939, -2.585, 14.291], [-4.484, -2.641, 14.682], [-10.778, -4.42, 14.688], [-4.53, 0.875, 15.103], [-8.306, -4.466, 15.105], [-2.078, 0.814, 15.511], [-8.372, -0.967, 15.509], [-5.905, -0.986, 15.939], [-9.682, -6.325, 15.944], [-3.455, -1.054, 16.349], [-9.749, -2.832, 16.353], [-7.281, -2.879, 16.769], [-3.505, 2.462, 16.77], [-4.814, -2.93, 17.187], [-11.108, -4.708, 17.192], [-4.882, 0.566, 17.595], [-8.659, -4.773, 17.599], [-8.711, -1.231, 18.029], [-2.416, 0.549, 18.028], [-6.257, -1.296, 18.436], [-10.033, -6.636, 18.439], [-10.078, -3.118, 18.856], [-3.784, -1.339, 18.851], [-7.624, -3.176, 19.25], [-3.847, 2.164, 19.247]]}, "structure_relaxed_in_r2scan": {"lattice_angstrom": [[-2.518, 3.561, 0.0], [-10.071, -7.121, 0.0], [0.612, 2.243, 33.473]], "species": ["Ni", "Ni", "Ni", "Ni", "Ni", "Ni", "W", "W", "Ni", "Ni", "Ni", "Ni", "Ni", "Ni", "Ni", "Ni", "H", "H", "H", "H", "H", "H", "H", "H", "H", "H", "H", "H", "C", "C", "C", "C", "C", "C", "C", "C", "C", "C", "C", "C", "C", "C", "C", "C", "C", "C", "C", "C", "C", "C", "C", "C", "C", "C", "C", "C", "C", "C", "C", "C", "C", "C", "C", "C", "C", "C", "C", "C", "C", "C", "C", "C", "C", "C", "C", "C", "C", "C", "C", "C", "C", "C", "C", "C", "C", "C", "C", "C", "C", "C", "C", "C", "C", "C", "C", "C", "C", "C", "C", "C", "C", "C", "C", "C", "C", "C", "C", "C", "C", "C", "C", "C", "C", "C", "C", "C", "C", "C", "C", "C", "C", "C", "C", "C", "C", "C", "C", "C", "C", "C", "C", "C", "C", "C", "C", "C", "C", "C", "C", "C", "C", "C", "C", "C", "C", "C", "C", "C", "C", "C", "C", "C", "C", "C", "C", "C", "C", "C", "C", "C", "C", "C", "C", "C", "C", "C", "C", "C", "C", "C", "C", "C", "C", "C", "C", "C", "C", "C", "C", "C", "C", "C", "C", "C", "C", "C", "C", "C", "C", "C", "C", "C", "C", "C", "C", "C", "H", "H", "H", "H", "H", "H", "H", "H", "H", "H", "H", "H", "Ni", "Ni", "Ni", "Ni", "Ni", "Ni", "Ni", "Ni", "W", "W", "Ni", "Ni", "Ni", "Ni", "Ni", "Ni", "Ni", "Ni", "W", "W", "Ni", "Ni", "Ni", "Ni", "Ni", "Ni", "Ni", "Ni", "W", "W", "Ni", "Ni", "Ni", "Ni", "Ni", "Ni", "Ni", "Ni", "W", "W", "Ni", "Ni"], "cartesian_positions_angstrom": [[-1.985, -0.132, -13.817], [-8.282, -1.909, -13.818], [-5.8, -1.936, -13.384], [-12.092, -3.719, -13.382], [-3.374, -1.993, -12.916], [-9.67, -3.771, -12.909], [-3.417, 1.498, -12.589], [-7.197, -3.838, -12.59], [-7.236, -0.326, -12.126], [-11.009, -5.675, -12.12], [-4.794, -0.355, -11.824], [-8.574, -5.693, -11.823], [-2.364, -0.397, -11.376], [-8.661, -2.159, -11.375], [-6.212, -2.236, -11.076], [-2.435, 3.085, -11.072], [-2.525, 2.982, -9.094], [-2.516, -0.561, -9.09], [-6.309, -2.098, -9.097], [-8.818, -2.105, -9.092], [-1.256, 1.461, -9.084], [-3.779, -2.105, -9.081], [-8.812, -5.659, -9.084], [-10.075, -4.135, -9.079], [-7.558, -4.137, -9.083], [-7.554, -0.567, -9.079], [-3.778, 1.455, -9.078], [-5.032, -0.562, -9.082], [-6.297, 0.871, -8.157], [-10.074, -3.548, -8.156], [-1.259, 0.876, -8.161], [-3.776, 0.87, -8.155], [-11.329, -2.689, -8.16], [-2.515, 0.024, -8.151], [-5.036, -3.542, -8.156], [-7.559, -3.549, -8.161], [-8.816, -2.696, -8.156], [-5.038, 0.022, -8.154], [-10.072, -7.094, -8.153], [-6.3, -2.7, -8.155], [-6.293, -1.779, -6.932], [-2.516, -0.892, -6.927], [-3.772, -1.781, -6.927], [-3.778, 1.781, -6.926], [-11.326, -5.341, -6.925], [-10.067, -4.457, -6.926], [-5.032, -0.896, -6.929], [-7.553, -0.894, -6.926], [-8.812, -5.343, -6.925], [-2.516, 2.664, -6.933], [-8.813, -1.78, -6.932], [-7.555, -4.457, -6.928], [-10.066, -3.565, -5.667], [-5.037, -0.0, -5.666], [-1.256, 0.89, -5.663], [-2.515, -0.002, -5.663], [-7.555, -0.002, -5.664], [0.003, -0.004, -5.668], [-6.295, -2.67, -5.666], [-3.779, -2.669, -5.663], [-3.774, 0.89, -5.664], [-8.808, -6.232, -5.664], [-8.81, -2.671, -5.668], [-7.552, -3.567, -5.665], [-10.071, -4.45, -4.406], [-2.518, -0.891, -4.405], [-5.037, -0.891, -4.406], [-6.297, -1.781, -4.405], [-7.554, -0.89, -4.406], [-7.552, -4.454, -4.405], [-11.328, -5.341, -4.406], [-8.809, -1.782, -4.408], [-2.516, 2.669, -4.407], [-3.777, 1.781, -4.404], [-8.812, -5.34, -4.406], [-3.778, -1.779, -4.405], [-2.518, 0.0, -3.147], [-3.777, -2.67, -3.147], [0.0, 0.0, -3.147], [-3.777, 0.89, -3.147], [-10.071, -3.561, -3.147], [-1.259, 0.89, -3.147], [-7.553, -3.561, -3.147], [-8.812, -6.231, -3.147], [-5.036, -3.561, -3.147], [-8.812, -2.67, -3.147], [-5.036, 0.0, -3.147], [-6.294, -2.67, -3.147], [-1.259, 1.78, -1.888], [-2.518, -0.89, -1.888], [-8.812, -5.341, -1.888], [-2.518, 2.67, -1.888], [-8.812, -1.78, -1.888], [-10.071, -4.451, -1.888], [-6.294, -1.78, -1.888], [-7.553, -4.451, -1.888], [-3.777, -1.78, -1.888], [-7.553, -0.89, -1.888], [-3.777, 1.78, -1.888], [-5.036, -0.89, -1.888], [-10.071, -3.561, -0.629], [-1.259, 0.89, -0.629], [-7.553, -3.561, -0.629], [-8.812, -6.231, -0.629], [-5.036, -3.561, -0.629], [-8.812, -2.67, -0.629], [-5.036, 0.0, -0.629], [-6.294, -2.67, -0.629], [-2.518, 0.0, -0.629], [-3.777, -2.67, -0.629], [0.0, 0.0, -0.629], [-3.777, 0.89, -0.629], [-8.812, -1.78, 0.629], [-10.071, -4.451, 0.629], [-6.294, -1.78, 0.629], [-7.553, -4.451, 0.629], [-3.777, -1.78, 0.629], [-7.553, -0.89, 0.629], [-3.777, 1.78, 0.629], [-5.036, -0.89, 0.629], [-11.33, -5.341, 0.629], [-2.518, -0.89, 0.629], [-8.812, -5.341, 0.629], [-2.518, 2.67, 0.629], [-5.036, -3.561, 1.888], [-8.812, -2.67, 1.888], [-5.036, 0.0, 1.888], [-6.294, -2.67, 1.888], [-2.518, 0.0, 1.888], [-3.777, -2.67, 1.888], [0.0, 0.0, 1.888], [-3.777, 0.89, 1.888], [-10.071, -3.561, 1.888], [-1.259, 0.89, 1.888], [-7.553, -3.561, 1.888], [-11.33, -2.67, 1.888], [-3.777, -1.78, 3.147], [-7.553, -0.89, 3.147], [-3.777, 1.78, 3.147], [-5.036, -0.89, 3.147], [-1.259, 1.78, 3.147], [-2.518, -0.89, 3.147], [-8.812, -5.341, 3.147], [-2.518, 2.67, 3.147], [-8.812, -1.78, 3.147], [-10.071, -4.451, 3.147], [-6.294, -1.78, 3.147], [-7.553, -4.451, 3.147], [-6.294, 0.888, 4.404], [-10.07, -3.56, 4.403], [-2.515, 0.0, 4.406], [-1.256, 0.89, 4.406], [-5.034, 0.001, 4.406], [-7.556, -3.559, 4.405], [-10.069, -7.12, 4.405], [-6.296, -2.671, 4.406], [-8.814, -2.669, 4.405], [-3.774, 0.888, 4.404], [-5.037, -3.559, 4.404], [-11.329, -2.67, 4.406], [-5.031, -0.891, 5.665], [-10.065, -4.447, 5.664], [-11.322, -5.342, 5.664], [-7.551, -4.445, 5.665], [-2.511, -0.892, 5.664], [-3.77, -1.784, 5.663], [-2.509, 2.673, 5.665], [-3.768, 1.778, 5.664], [-8.81, -1.778, 5.663], [-6.292, -1.781, 5.666], [-7.55, -0.887, 5.664], [-8.807, -5.34, 5.665], [-6.29, 0.886, 6.923], [-6.29, -2.672, 6.926], [-3.772, 0.884, 6.925], [-7.55, -3.554, 6.925], [-1.255, 0.888, 6.926], [-11.326, -2.672, 6.931], [-10.065, -3.555, 6.926], [-2.512, 0.0, 6.928], [-8.807, -2.668, 6.928], [-7.55, 0.004, 6.925], [-5.032, 0.001, 6.931], [-12.585, -3.558, 6.931], [-8.799, -5.308, 8.153], [-5.03, -0.917, 8.156], [-3.772, -1.767, 8.155], [-11.321, -5.32, 8.153], [-2.513, -0.918, 8.151], [-6.289, -1.764, 8.16], [-3.771, 1.796, 8.154], [-10.062, -4.468, 8.155], [-7.54, -4.46, 8.159], [-8.802, -1.753, 8.154], [-2.512, 2.646, 8.155], [-7.542, -0.904, 8.157], [-3.771, -2.357, 9.076], [-10.063, -3.873, 9.072], [-6.291, -2.353, 9.084], [-7.538, -3.871, 9.079], [-1.247, 1.218, 9.078], [-3.771, 1.208, 9.075], [-2.516, 3.233, 9.082], [-7.538, -0.317, 9.079], [-2.515, -0.332, 9.089], [-8.788, -5.908, 9.099], [-8.801, -2.343, 9.09], [-5.02, -0.314, 9.1], [-5.164, -0.409, 11.112], [-8.939, -5.769, 11.114], [-9.011, -2.287, 11.418], [-2.72, -0.489, 11.418], [-6.581, -2.313, 11.866], [-2.808, 3.032, 11.867], [-4.146, -2.332, 12.162], [-10.437, -4.12, 12.167], [-7.959, -4.169, 12.632], [-4.186, 1.178, 12.632], [-8.004, -0.675, 12.953], [-1.712, 1.108, 12.96], [-5.582, -0.727, 13.424], [-9.356, -6.07, 13.427], [-9.393, -2.538, 13.862], [-3.102, -0.753, 13.861], [-3.155, 2.751, 14.277], [-6.931, -2.592, 14.275], [-4.477, -2.641, 14.679], [-10.77, -4.423, 14.682], [-4.537, 0.872, 15.087], [-8.312, -4.472, 15.089], [-2.078, 0.817, 15.488], [-8.371, -0.964, 15.486], [-5.901, -0.995, 15.927], [-9.676, -6.336, 15.929], [-3.442, -1.048, 16.35], [-9.735, -2.829, 16.352], [-7.273, -2.882, 16.759], [-3.497, 2.459, 16.759], [-4.812, -2.934, 17.166], [-11.105, -4.716, 17.168], [-4.87, 0.573, 17.588], [-8.646, -4.768, 17.591], [-8.693, -1.238, 18.032], [-2.398, 0.542, 18.031], [-6.234, -1.292, 18.429], [-10.009, -6.635, 18.43], [-10.069, -3.122, 18.838], [-3.776, -1.34, 18.835], [-7.615, -3.171, 19.242], [-3.838, 2.168, 19.24]]}}, {"contact_face": "(211)", "contact_strains_percent": [-0.3, -2.1], "area_angstrom2": 53.8, "formula": "C192H24Ni48W10", "electron_barrier_eV": 4.85, "hole_barrier_eV": 0.45, "interface_energy_J_per_m2": 1.9, "k_mesh": [6, 2, 1], "largest_force_eV_per_angstrom": 0.249, "relaxation_settled": true, "thickest_mixed_layer_angstrom": 0.0, "contact_atoms": 58, "contact_atoms_over_3.6_angstrom_from_the_semiconductors": 50, "structure_from_the_learned_potential": {"lattice_angstrom": [[2.518, 3.561, 0.0], [-10.071, 7.121, 0.0], [1.469, -0.857, 36.062]], "species": ["Ni", "Ni", "Ni", "Ni", "Ni", "Ni", "W", "W", "Ni", "Ni", "Ni", "Ni", "Ni", "Ni", "Ni", "Ni", "H", "H", "H", "H", "H", "H", "H", "H", "H", "H", "H", "H", "C", "C", "C", "C", "C", "C", "C", "C", "C", "C", "C", "C", "C", "C", "C", "C", "C", "C", "C", "C", "C", "C", "C", "C", "C", "C", "C", "C", "C", "C", "C", "C", "C", "C", "C", "C", "C", "C", "C", "C", "C", "C", "C", "C", "C", "C", "C", "C", "C", "C", "C", "C", "C", "C", "C", "C", "C", "C", "C", "C", "C", "C", "C", "C", "C", "C", "C", "C", "C", "C", "C", "C", "C", "C", "C", "C", "C", "C", "C", "C", "C", "C", "C", "C", "C", "C", "C", "C", "C", "C", "C", "C", "C", "C", "C", "C", "C", "C", "C", "C", "C", "C", "C", "C", "C", "C", "C", "C", "C", "C", "C", "C", "C", "C", "C", "C", "C", "C", "C", "C", "C", "C", "C", "C", "C", "C", "C", "C", "C", "C", "C", "C", "C", "C", "C", "C", "C", "C", "C", "C", "C", "C", "C", "C", "C", "C", "C", "C", "C", "C", "C", "C", "C", "C", "C", "C", "C", "C", "C", "C", "C", "C", "C", "C", "C", "C", "C", "C", "C", "C", "C", "C", "C", "C", "C", "C", "C", "C", "C", "C", "C", "C", "C", "C", "C", "C", "C", "C", "C", "C", "C", "C", "H", "H", "H", "H", "H", "H", "H", "H", "H", "H", "H", "H", "Ni", "Ni", "Ni", "Ni", "Ni", "Ni", "Ni", "Ni", "W", "W", "Ni", "Ni", "Ni", "Ni", "Ni", "Ni", "Ni", "Ni", "W", "W", "Ni", "Ni", "Ni", "Ni", "Ni", "Ni", "Ni", "Ni", "W", "W", "Ni", "Ni", "Ni", "Ni", "Ni", "Ni", "Ni", "Ni", "W", "W", "Ni", "Ni"], "cartesian_positions_angstrom": [[-5.403, 8.57, -15.139], [-1.629, 3.225, -15.142], [-0.819, 0.885, -14.718], [-4.596, 6.224, -14.714], [-7.634, 9.255, -14.232], [-3.858, 3.91, -14.229], [-0.57, 5.125, -13.875], [-6.858, 6.912, -13.871], [0.228, 2.775, -13.443], [-6.066, 4.554, -13.44], [-2.788, 5.786, -13.141], [-9.08, 7.572, -13.141], [-5.752, 8.834, -12.693], [-1.977, 3.483, -12.693], [-1.258, 1.168, -12.394], [-5.039, 6.518, -12.384], [-5.035, 6.795, -10.347], [-1.261, 1.211, -10.346], [-6.29, 8.333, -10.337], [-6.292, 4.772, -10.33], [-1.256, 4.768, -10.334], [-7.554, 10.365, -10.326], [-2.515, 3.241, -10.336], [-8.814, 8.324, -10.327], [-7.53, 6.805, -10.329], [-3.77, 4.765, -10.328], [-2.519, 6.818, -10.326], [-0.013, 3.24, -10.323], [-2.518, 6.216, -9.411], [-1.262, 5.357, -9.409], [-7.542, 6.216, -9.405], [1.251, 1.797, -9.407], [-3.772, 5.356, -9.406], [-6.29, 8.925, -9.407], [-6.289, 5.355, -9.404], [-7.559, 9.772, -9.404], [-0.005, 2.653, -9.399], [-2.521, 2.649, -9.406], [-5.031, 6.201, -9.399], [-1.262, 1.804, -9.398], [-1.261, 4.451, -8.174], [-5.033, 3.557, -8.174], [1.256, 4.448, -8.176], [-2.517, 3.56, -8.177], [-3.777, 4.447, -8.173], [-0.003, 3.566, -8.172], [-5.032, 7.125, -8.181], [-8.815, 8.008, -8.177], [-6.289, 8.009, -8.181], [-7.552, 7.13, -8.173], [-3.77, 8.006, -8.174], [-0.004, 0.004, -8.174], [-1.26, 5.339, -6.912], [-2.516, 6.23, -6.91], [-3.774, 5.338, -6.912], [-2.519, 2.668, -6.916], [-1.256, 1.781, -6.914], [-0.001, 2.673, -6.913], [-5.033, 6.232, -6.918], [-6.293, 5.341, -6.918], [1.256, 1.779, -6.917], [-6.293, 8.901, -6.918], [-7.552, 6.233, -6.916], [-7.554, 9.79, -6.916], [-2.522, 7.124, -5.66], [-1.258, 4.446, -5.66], [-5.039, 7.123, -5.661], [-6.298, 8.013, -5.662], [-3.78, 8.015, -5.659], [-8.812, 8.009, -5.661], [-3.776, 4.447, -5.655], [-2.516, 3.556, -5.66], [0.004, 3.562, -5.657], [1.264, 4.449, -5.66], [-7.554, 7.12, -5.659], [-10.068, 7.116, -5.656], [-6.293, 8.9, -4.405], [-2.519, 6.233, -4.406], [-1.261, 5.339, -4.406], [-7.553, 6.233, -4.403], [-5.035, 6.233, -4.405], [-6.295, 5.342, -4.402], [1.262, 1.777, -4.405], [-2.516, 2.667, -4.402], [-1.253, 1.779, -4.404], [0.005, 2.672, -4.404], [-7.552, 9.79, -4.4], [-3.777, 5.341, -4.401], [-7.553, 7.121, -3.147], [-6.294, 8.011, -3.147], [-2.518, 7.121, -3.147], [-3.777, 4.451, -3.147], [-5.036, 7.121, -3.147], [-3.777, 8.011, -3.147], [-2.518, 3.561, -3.147], [-1.259, 4.451, -3.147], [-7.553, 10.682, -3.147], [-8.812, 8.011, -3.147], [0.0, 3.561, -3.147], [-1.259, 0.89, -3.147], [-6.294, 8.902, -1.888], [-7.553, 6.231, -1.888], [-3.777, 5.341, -1.888], [-2.518, 6.231, -1.888], [-6.294, 5.341, -1.888], [-5.036, 6.231, -1.888], [-1.259, 5.341, -1.888], [-2.518, 2.67, -1.888], [-8.812, 8.902, -1.888], [-7.553, 9.792, -1.888], [-1.259, 1.78, -1.888], [0.0, 2.67, -1.888], [-7.553, 7.121, -0.629], [-6.294, 8.011, -0.629], [-2.518, 7.121, -0.629], [-3.777, 4.451, -0.629], [-5.036, 7.121, -0.629], [-3.777, 8.011, -0.629], [-2.518, 3.561, -0.629], [-1.259, 4.451, -0.629], [-7.553, 10.682, -0.629], [-8.812, 8.011, -0.629], [0.0, 3.561, -0.629], [1.259, 4.451, -0.629], [-6.294, 8.902, 0.629], [-7.553, 6.231, 0.629], [-3.777, 5.341, 0.629], [-2.518, 6.231, 0.629], [-6.294, 5.341, 0.629], [-5.036, 6.231, 0.629], [-1.259, 5.341, 0.629], [-2.518, 2.67, 0.629], [-8.812, 8.902, 0.629], [-7.553, 9.792, 0.629], [-1.259, 1.78, 0.629], [0.0, 2.67, 0.629], [-7.553, 7.121, 1.888], [-6.294, 8.011, 1.888], [-2.518, 7.121, 1.888], [-3.777, 4.451, 1.888], [-5.036, 7.121, 1.888], [-3.777, 8.011, 1.888], [-2.518, 3.561, 1.888], [-1.259, 4.451, 1.888], [-7.553, 10.682, 1.888], [-8.812, 8.011, 1.888], [0.0, 3.561, 1.888], [1.259, 4.451, 1.888], [-6.294, 8.902, 3.147], [-7.553, 6.231, 3.147], [-3.777, 5.341, 3.147], [-2.518, 6.231, 3.147], [-6.294, 5.341, 3.147], [-5.036, 6.231, 3.147], [-1.259, 5.341, 3.147], [-2.518, 2.67, 3.147], [-8.812, 8.902, 3.147], [-7.553, 9.792, 3.147], [-1.259, 1.78, 3.147], [0.0, 2.67, 3.147], [-6.295, 8.01, 4.403], [0.003, 3.558, 4.405], [1.262, 4.45, 4.402], [-8.817, 8.011, 4.402], [-3.774, 4.452, 4.403], [-7.557, 7.12, 4.405], [-1.256, 4.452, 4.405], [-3.775, 8.009, 4.404], [-2.515, 3.559, 4.404], [-5.035, 7.119, 4.404], [-5.032, 3.559, 4.403], [-0.001, -0.006, 4.404], [-7.553, 6.231, 5.661], [-0.0, 2.667, 5.66], [-1.259, 1.778, 5.659], [1.26, 1.778, 5.658], [-6.294, 8.899, 5.662], [-1.257, 5.341, 5.662], [-3.777, 5.341, 5.66], [-2.518, 6.229, 5.656], [-2.516, 2.67, 5.66], [-5.036, 6.232, 5.662], [-6.294, 5.34, 5.661], [-7.553, 9.788, 5.658], [0.003, 3.555, 6.919], [-7.557, 7.121, 6.919], [-1.254, 4.451, 6.918], [-8.814, 8.017, 6.918], [-3.774, 4.448, 6.912], [-2.514, 3.56, 6.917], [-6.293, 8.007, 6.919], [-2.515, 7.121, 6.911], [-10.066, 7.116, 6.915], [-1.253, 0.887, 6.915], [-5.03, 7.118, 6.921], [-6.291, 4.452, 6.918], [0.002, 2.668, 8.183], [-2.516, 6.228, 8.169], [-1.259, 5.342, 8.178], [-8.812, 8.904, 8.18], [-2.515, 2.663, 8.175], [-5.028, 6.225, 8.182], [-7.552, 6.224, 8.177], [-3.769, 5.34, 8.173], [-1.255, 1.78, 8.176], [-6.294, 8.9, 8.182], [-6.29, 5.343, 8.18], [-7.552, 9.785, 8.18], [-3.772, 4.419, 9.39], [-8.812, 7.994, 9.408], [-1.254, 4.436, 9.409], [-2.51, 3.576, 9.404], [-6.295, 7.984, 9.408], [-5.031, 3.574, 9.4], [0.001, 0.023, 9.405], [-3.772, 7.99, 9.407], [-7.556, 7.138, 9.404], [-5.033, 7.14, 9.409], [0.002, 3.579, 9.414], [1.261, 4.435, 9.411], [-8.81, 8.588, 10.328], [-2.513, 6.538, 10.318], [-6.291, 5.025, 10.327], [-1.261, 1.466, 10.333], [-2.52, 2.978, 10.33], [-1.25, 5.017, 10.338], [-7.556, 6.55, 10.328], [-5.04, 6.552, 10.334], [-6.295, 8.574, 10.338], [0.009, 2.985, 10.334], [-3.762, 5.015, 10.337], [-7.543, 10.102, 10.349], [-7.567, 10.412, 12.4], [-3.795, 5.08, 12.409], [-3.072, 2.768, 12.705], [-6.848, 8.101, 12.708], [0.256, 4.028, 13.153], [-6.041, 5.804, 13.154], [1.014, 1.693, 13.452], [-2.762, 7.034, 13.455], [-8.26, 6.46, 13.883], [-1.96, 4.686, 13.886], [-1.193, 2.339, 14.243], [-4.969, 7.676, 14.246], [2.065, 3.586, 14.726], [-4.229, 5.365, 14.73], [-3.419, 3.026, 15.154], [-7.198, 8.363, 15.153], [-0.139, 4.255, 15.561], [-6.434, 6.034, 15.561], [-3.15, 7.262, 15.952], [0.626, 1.921, 15.95], [-2.368, 4.917, 16.37], [-8.664, 6.695, 16.368], [-1.608, 2.582, 16.778], [-5.385, 7.923, 16.779], [-4.58, 5.592, 17.211], [1.713, 3.811, 17.208], [-3.826, 3.259, 17.619], [-7.604, 8.599, 17.617], [-6.825, 6.258, 18.037], [-0.531, 4.478, 18.036], [-3.531, 7.476, 18.457], [0.245, 2.134, 18.454], [-2.776, 5.144, 18.866], [-9.071, 6.923, 18.864], [-5.747, 8.154, 19.297], [-1.971, 2.812, 19.296], [-4.988, 5.82, 19.706], [1.304, 4.037, 19.704], [-7.982, 8.814, 20.119], [-4.205, 3.474, 20.122], [-7.217, 6.481, 20.515], [-0.924, 4.7, 20.514]]}, "structure_relaxed_in_r2scan": {"lattice_angstrom": [[2.518, 3.561, 0.0], [-10.071, 7.121, 0.0], [1.479, -0.897, 35.97]], "species": ["Ni", "Ni", "Ni", "Ni", "Ni", "Ni", "W", "W", "Ni", "Ni", "Ni", "Ni", "Ni", "Ni", "Ni", "Ni", "H", "H", "H", "H", "H", "H", "H", "H", "H", "H", "H", "H", "C", "C", "C", "C", "C", "C", "C", "C", "C", "C", "C", "C", "C", "C", "C", "C", "C", "C", "C", "C", "C", "C", "C", "C", "C", "C", "C", "C", "C", "C", "C", "C", "C", "C", "C", "C", "C", "C", "C", "C", "C", "C", "C", "C", "C", "C", "C", "C", "C", "C", "C", "C", "C", "C", "C", "C", "C", "C", "C", "C", "C", "C", "C", "C", "C", "C", "C", "C", "C", "C", "C", "C", "C", "C", "C", "C", "C", "C", "C", "C", "C", "C", "C", "C", "C", "C", "C", "C", "C", "C", "C", "C", "C", "C", "C", "C", "C", "C", "C", "C", "C", "C", "C", "C", "C", "C", "C", "C", "C", "C", "C", "C", "C", "C", "C", "C", "C", "C", "C", "C", "C", "C", "C", "C", "C", "C", "C", "C", "C", "C", "C", "C", "C", "C", "C", "C", "C", "C", "C", "C", "C", "C", "C", "C", "C", "C", "C", "C", "C", "C", "C", "C", "C", "C", "C", "C", "C", "C", "C", "C", "C", "C", "C", "C", "C", "C", "C", "C", "C", "C", "C", "C", "C", "C", "C", "C", "C", "C", "C", "C", "C", "C", "C", "C", "C", "C", "C", "C", "C", "C", "C", "C", "H", "H", "H", "H", "H", "H", "H", "H", "H", "H", "H", "H", "Ni", "Ni", "Ni", "Ni", "Ni", "Ni", "Ni", "Ni", "W", "W", "Ni", "Ni", "Ni", "Ni", "Ni", "Ni", "Ni", "Ni", "W", "W", "Ni", "Ni", "Ni", "Ni", "Ni", "Ni", "Ni", "Ni", "W", "W", "Ni", "Ni", "Ni", "Ni", "Ni", "Ni", "Ni", "Ni", "W", "W", "Ni", "Ni"], "cartesian_positions_angstrom": [[-5.403, 8.586, -15.074], [-1.627, 3.245, -15.077], [-0.826, 0.896, -14.639], [-4.602, 6.238, -14.635], [-7.623, 9.276, -14.172], [-3.844, 3.936, -14.169], [-0.568, 5.139, -13.853], [-6.863, 6.919, -13.851], [0.21, 2.784, -13.379], [-6.084, 4.567, -13.375], [-2.772, 5.821, -13.08], [-9.069, 7.6, -13.08], [-5.78, 8.854, -12.637], [-1.998, 3.518, -12.637], [-1.257, 1.182, -12.333], [-5.032, 6.531, -12.326], [-5.038, 6.824, -10.344], [-1.267, 1.202, -10.343], [-6.302, 8.334, -10.343], [-6.295, 4.769, -10.332], [-1.267, 4.78, -10.344], [-7.555, 10.358, -10.342], [-2.524, 3.242, -10.348], [-8.822, 8.34, -10.346], [-7.554, 6.802, -10.34], [-3.77, 4.768, -10.341], [-2.524, 6.8, -10.351], [-0.007, 3.241, -10.34], [-2.521, 6.217, -9.424], [-1.264, 5.362, -9.416], [-7.553, 6.217, -9.414], [1.254, 1.798, -9.416], [-3.774, 5.356, -9.42], [-6.297, 8.925, -9.414], [-6.295, 5.362, -9.413], [-7.558, 9.774, -9.417], [-0.002, 2.655, -9.416], [-2.524, 2.655, -9.417], [-5.033, 6.207, -9.413], [-1.263, 1.811, -9.408], [-1.262, 4.45, -8.187], [-5.038, 3.564, -8.189], [1.255, 4.447, -8.19], [-2.523, 3.567, -8.188], [-3.781, 4.449, -8.187], [-0.004, 3.564, -8.184], [-5.034, 7.13, -8.19], [-8.814, 8.007, -8.186], [-6.298, 8.006, -8.188], [-7.556, 7.125, -8.185], [-3.776, 8.01, -8.187], [-0.003, 0.005, -8.188], [-1.261, 5.343, -6.924], [-2.52, 6.233, -6.925], [-3.777, 5.341, -6.926], [-2.52, 2.673, -6.927], [-1.262, 1.784, -6.925], [-0.002, 2.672, -6.922], [-5.036, 6.232, -6.924], [-6.295, 5.342, -6.926], [1.257, 1.781, -6.926], [-6.296, 8.901, -6.924], [-7.556, 6.232, -6.925], [-7.555, 9.793, -6.926], [-2.522, 7.125, -5.668], [-1.26, 4.451, -5.668], [-5.038, 7.126, -5.667], [-6.297, 8.012, -5.666], [-3.78, 8.014, -5.667], [-8.814, 8.012, -5.667], [-3.778, 4.451, -5.666], [-2.519, 3.562, -5.667], [-0.0, 3.564, -5.666], [1.26, 4.452, -5.668], [-7.555, 7.123, -5.667], [-10.072, 7.121, -5.665], [-6.296, 8.901, -4.406], [-2.518, 6.233, -4.409], [-1.26, 5.341, -4.408], [-7.555, 6.231, -4.409], [-5.036, 6.235, -4.408], [-6.293, 5.343, -4.407], [1.259, 1.78, -4.407], [-2.518, 2.671, -4.408], [-1.257, 1.782, -4.407], [0.001, 2.672, -4.409], [-7.554, 9.792, -4.406], [-3.779, 5.343, -4.407], [-7.553, 7.121, -3.147], [-6.294, 8.011, -3.147], [-2.518, 7.121, -3.147], [-3.777, 4.451, -3.147], [-5.036, 7.121, -3.147], [-3.777, 8.011, -3.147], [-2.518, 3.561, -3.147], [-1.259, 4.451, -3.147], [-7.553, 10.682, -3.147], [-8.812, 8.011, -3.147], [0.0, 3.561, -3.147], [-1.259, 0.89, -3.147], [-6.294, 8.902, -1.888], [-7.553, 6.231, -1.888], [-3.777, 5.341, -1.888], [-2.518, 6.231, -1.888], [-6.294, 5.341, -1.888], [-5.036, 6.231, -1.888], [-1.259, 5.341, -1.888], [-2.518, 2.67, -1.888], [-8.812, 8.902, -1.888], [-7.553, 9.792, -1.888], [-1.259, 1.78, -1.888], [0.0, 2.67, -1.888], [-7.553, 7.121, -0.629], [-6.294, 8.011, -0.629], [-2.518, 7.121, -0.629], [-3.777, 4.451, -0.629], [-5.036, 7.121, -0.629], [-3.777, 8.011, -0.629], [-2.518, 3.561, -0.629], [-1.259, 4.451, -0.629], [-7.553, 10.682, -0.629], [-8.812, 8.011, -0.629], [0.0, 3.561, -0.629], [1.259, 4.451, -0.629], [-6.294, 8.902, 0.629], [-7.553, 6.231, 0.629], [-3.777, 5.341, 0.629], [-2.518, 6.231, 0.629], [-6.294, 5.341, 0.629], [-5.036, 6.231, 0.629], [-1.259, 5.341, 0.629], [-2.518, 2.67, 0.629], [-8.812, 8.902, 0.629], [-7.553, 9.792, 0.629], [-1.259, 1.78, 0.629], [0.0, 2.67, 0.629], [-7.553, 7.121, 1.888], [-6.294, 8.011, 1.888], [-2.518, 7.121, 1.888], [-3.777, 4.451, 1.888], [-5.036, 7.121, 1.888], [-3.777, 8.011, 1.888], [-2.518, 3.561, 1.888], [-1.259, 4.451, 1.888], [-7.553, 10.682, 1.888], [-8.812, 8.011, 1.888], [0.0, 3.561, 1.888], [1.259, 4.451, 1.888], [-6.294, 8.902, 3.147], [-7.553, 6.231, 3.147], [-3.777, 5.341, 3.147], [-2.518, 6.231, 3.147], [-6.294, 5.341, 3.147], [-5.036, 6.231, 3.147], [-1.259, 5.341, 3.147], [-2.518, 2.67, 3.147], [-8.812, 8.902, 3.147], [-7.553, 9.792, 3.147], [-1.259, 1.78, 3.147], [0.0, 2.67, 3.147], [-6.298, 8.013, 4.408], [-0.002, 3.561, 4.405], [1.255, 4.452, 4.409], [-8.816, 8.01, 4.408], [-3.78, 4.452, 4.409], [-7.555, 7.121, 4.408], [-1.261, 4.45, 4.406], [-3.778, 8.012, 4.407], [-2.52, 3.562, 4.407], [-5.038, 7.124, 4.406], [-5.037, 3.56, 4.408], [-0.005, -0.0, 4.408], [-7.559, 6.232, 5.669], [-0.004, 2.673, 5.665], [-1.263, 1.785, 5.667], [1.254, 1.782, 5.665], [-6.3, 8.904, 5.668], [-1.264, 5.341, 5.663], [-3.784, 5.344, 5.669], [-2.522, 6.229, 5.665], [-2.524, 2.671, 5.666], [-5.041, 6.234, 5.667], [-6.299, 5.344, 5.665], [-7.558, 9.792, 5.668], [-0.007, 3.559, 6.926], [-7.56, 7.123, 6.926], [-1.262, 4.453, 6.922], [-8.819, 8.013, 6.923], [-3.783, 4.448, 6.925], [-2.521, 3.563, 6.924], [-6.3, 8.012, 6.925], [-2.526, 7.12, 6.922], [-10.077, 7.122, 6.928], [-1.266, 0.889, 6.923], [-5.039, 7.122, 6.928], [-6.3, 4.454, 6.924], [-0.007, 2.666, 8.188], [-2.522, 6.228, 8.184], [-1.264, 5.342, 8.186], [-8.824, 8.899, 8.189], [-2.523, 2.666, 8.184], [-5.044, 6.228, 8.19], [-7.56, 6.226, 8.185], [-3.783, 5.347, 8.19], [-1.265, 1.783, 8.182], [-6.303, 8.907, 8.189], [-6.302, 5.344, 8.189], [-7.567, 9.784, 8.193], [-3.785, 4.423, 9.41], [-8.823, 7.996, 9.423], [-1.265, 4.433, 9.418], [-2.523, 3.58, 9.413], [-6.306, 7.993, 9.418], [-5.044, 3.576, 9.416], [-0.012, 0.027, 9.416], [-3.781, 7.996, 9.421], [-7.566, 7.14, 9.412], [-5.044, 7.148, 9.415], [-0.005, 3.58, 9.417], [1.249, 4.442, 9.421], [-8.827, 8.584, 10.344], [-2.516, 6.553, 10.34], [-6.301, 5.017, 10.349], [-1.268, 1.472, 10.34], [-2.525, 2.992, 10.343], [-1.27, 5.014, 10.347], [-7.571, 6.555, 10.337], [-5.049, 6.566, 10.342], [-6.3, 8.581, 10.348], [-0.006, 2.998, 10.344], [-3.784, 5.028, 10.346], [-7.562, 10.098, 10.35], [-7.573, 10.414, 12.349], [-3.796, 5.081, 12.354], [-3.057, 2.746, 12.662], [-6.828, 8.09, 12.661], [0.237, 4.004, 13.106], [-6.056, 5.785, 13.105], [1.03, 1.698, 13.4], [-2.746, 7.041, 13.404], [-8.263, 6.467, 13.876], [-1.969, 4.687, 13.879], [-1.21, 2.33, 14.195], [-4.985, 7.672, 14.197], [2.065, 3.588, 14.66], [-4.229, 5.37, 14.664], [-3.428, 3.021, 15.103], [-7.205, 8.361, 15.1], [-0.141, 4.237, 15.516], [-6.435, 6.018, 15.516], [-3.146, 7.248, 15.923], [0.63, 1.906, 15.92], [-2.375, 4.916, 16.33], [-8.669, 6.695, 16.328], [-1.605, 2.58, 16.724], [-5.381, 7.921, 16.724], [-4.588, 5.58, 17.169], [1.706, 3.799, 17.166], [-3.816, 3.244, 17.594], [-7.594, 8.584, 17.591], [-6.824, 6.246, 17.999], [-0.53, 4.465, 17.999], [-3.536, 7.468, 18.406], [0.24, 2.127, 18.403], [-2.765, 5.132, 18.832], [-9.06, 6.911, 18.828], [-5.749, 8.131, 19.273], [-1.972, 2.79, 19.274], [-4.978, 5.796, 19.67], [1.316, 4.015, 19.667], [-7.984, 8.803, 20.074], [-4.206, 3.464, 20.077], [-7.212, 6.472, 20.481], [-0.917, 4.693, 20.481]]}}], "notes_on_the_results": {"notes": ["at hole barriers under 0.59 eV the Fermi level is inside r²SCAN's own valence band, whose holes may hold the barrier up"]}, "run_times": ["structure search with the learned potential PET-MAD, 7 runs (164 to 286 atoms): 1,196 to 2,853 s each on 16 vCPUs (AMD EPYC, Intel Xeon).", "r²SCAN relaxation in our DFT code, 4 runs (250 to 286 atoms): 501 to 700 s each on 16 vCPUs (AMD EPYC, Intel Xeon).", "r²SCAN single point in our DFT code, 4 runs (250 to 286 atoms): 752 to 1,270 s each on 16 vCPUs (AMD EPYC)."]}